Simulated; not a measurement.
{"material": "Fe in Ni at 600 K", "family": "solutes at the grain boundaries of a chip's metals", "design": {"metal": "Ni", "solute": "Fe", "kelvin": 600}, "subject": "A solute's segregation to high-angle grain boundaries of a metal", "method": "The DFT code: r²SCAN with PAW at 420 eV and Gaussian smearing of 0.2 eV, extrapolated to none, with spin where the host is Ni, and a starting spin on solutes that may keep one. One solute lies in a cube of 108 atoms, or at one of three high-angle boundaries in a periodic bicrystal of 88 to 100. The learned potential PET-OMat (or PET-MAD, for O and F in Ni) picks up to four sites at each, and DFT relaxes them. The boundaries' widths, the harmonic vibrations and the thermal expansion come from such a potential. White and Coghlan's isotherm combines the sites. Each energy is corrected, from DFT's stress, for the strain that the cell would release if the grain could swell or the boundary widen. The boundary's stiffness is the potential's.", "check_against_measurements": {"summary": "Fourteen pairs, eleven in Cu or Ni and one each in Al, Pt and Nb, were compared with tracer diffusion, Auger spectra, microanalysis and boundary energies (among them Divinski and co-workers' on Ag, Bi, Ge and Ni in Cu), whose methods can differ by 0.3 eV, and by 0.9 for Fe in Cu. The change between two solutes, which was tested only in Cu and Ni, was 0.28 eV off, against 0.46 for predicting no change (in Cu alone, 0.27 against 0.34), with 17 of 18 large changes in the right direction, and our values were on average 0.2 eV too strong, and up to 0.5, or 0.7 for Co in Nb, a metal that isn't offered because one of our boundaries in it is unsound. The measured values were about 0.6 of ours, so the error grows with the strength, and none stronger than −1.1 eV was checked outside Fe. In Fe, which isn't offered, ten pairs did worse than predicting no change (0.55 against 0.35). Six more pairs, whose measurements are probably only bounds, came out 0.2 to 0.7 eV stronger than those, and nothing checks a solute in Ag, the deepest site or the added volume. The clean boundaries' energies, which the reports print, failed a check against hot metals (0.92 J/m² in Cu, against 0.63).", "properties": {"free energy of segregation to the boundaries": {"bar": "missed, with an error in a change of 0.28 eV on the fourteen pairs that we picked after seeing the measurements and before calculating, which is just at the bar and beats the 0.46 of predicting no change, and of 0.47 eV, with 12 of 18 large changes in the right direction, under the rules as first written, where predicting no change gives 0.39", "least_change_taken_as_resolved": "0.55 eV"}}, "failed": {"a clean boundary's energy": "an error in a change of 0.60 in the logarithm, against a bar of 0.30 and 0.50 for predicting no change"}}, "limits": "Three ordered boundaries stand for a polycrystal's. The sites fill independently, so solutes neither attract nor repel one another, beyond their own images 7 to 10 Å away. Whether the solute would dissolve or precipitate isn't tested. A site is set aside if the boundary rebuilds around it and stays so without the solute. In the small cell one grain can slide about 1 Å towards a solute. Such sites are kept, and their number is rough. A solute with no preference comes out near −0.05 eV, since the sites that are counted can make several monolayers. A solute with spin starts from one state in each cell, and no lower one is sought. In test cells of non-magnetic metals, of which only Cu's had a grain boundary, other starts lowered none by more than 0.13 eV, except Co in Au (0.7 eV).", "values": [{"property": "volume that one dissolved atom adds", "value": 1.21, "unit": "Å³"}, {"property": "free energy of segregation to the boundaries", "value": -0.107, "unit": "eV"}, {"property": "segregation energy at the deepest site that was calculated", "value": -0.1, "unit": "eV"}], "free_energy_of_segregation_eV_by_kelvin": {"400": -0.09, "500": -0.098, "600": -0.107, "700": -0.115, "800": -0.124, "900": -0.133}, "report": "Ni is fcc here, with a = 3.478 Å and a bulk modulus of 220 GPa, and is ferromagnetic, with 0.80 µB an atom.\nIn the grain, Fe (in place of one Ni, 12 neighbours at 2.46 Å and the next at 3.48, +3.1 µB) changes the volume by +1.21 Å³, or +11% of one Ni atom's. The learned potential PET-OMat relaxed that cell, and r²SCAN relaxed it further.\nThe energy to move one Fe from the grain to each site, without vibrations, so that a negative one attracts it. The learned potential PET-OMat picked and first relaxed these sites, and r²SCAN in the DFT code relaxed them further wherever its forces asked for that. A site's number names a place in that clean boundary, and is the same for every solute in this metal. Its count can take in other sites that are nearly alike.\n  Σ5(210) tilt, clean 1.42 J/m² at 0 K:\n    -0.06 eV, counted as 14.8 sites/nm² (in place of one Ni, 0.1 Å from site 2, 11 neighbours at 2.41–2.61 Å and the next at 3.17, +3.2 µB)\n    -0.05 eV, counted as 7.4 sites/nm² (in place of one Ni, 0.0 Å from site 3, 12 neighbours at 2.53–2.64 Å and the next at 3.44, +3.3 µB)\n    -0.03 eV, counted as 14.8 sites/nm² (in place of one Ni, 0.0 Å from site 4, 12 neighbours at 2.37–2.59 Å and the next at 3.36, +3.1 µB)\n  Σ9(221) tilt, clean 1.30 J/m² at 0 K:\n    -0.07 eV, counted as 11.0 sites/nm² (in place of one Ni, 0.0 Å from site 6, with like sites only 2.45 Å apart, 12 neighbours at 2.44–2.51 Å and the next at 3.42, +3.1 µB)\n    -0.05 eV, counted as 11.0 sites/nm² (in place of one Ni, 0.1 Å from site 2, with like sites only 2.46 Å apart, 11 neighbours at 2.28–2.84 Å and the next at 3.30, +3.1 µB)\n    -0.02 eV, counted as 11.0 sites/nm² (in place of one Ni, 0.1 Å from site 4, with like sites only 2.46 Å apart, 11 neighbours at 2.41–2.52 Å and the next at 3.36, +3.1 µB)\n  Σ5(100) twist, clean 1.24 J/m² at 0 K:\n    -0.10 eV, counted as 6.6 sites/nm² (in place of one Ni, 0.0 Å from site 2, 12 neighbours at 2.53–2.57 Å and the next at 3.42, +3.2 µB)\n    -0.06 eV, counted as 26.4 sites/nm² (in place of one Ni, 0.0 Å from site 3, with like sites only 2.43 Å apart, 12 neighbours at 2.41–2.55 Å and the next at 3.43, +3.1 µB)\n    -0.04 eV, counted as 26.4 sites/nm² (in place of one Ni, 0.1 Å from site 1, with like sites only 2.27 Å apart, 10 neighbours at 2.26–2.54 Å and the next at 3.02, +3.1 µB)\n    Sites set aside, since the metal stayed rebuilt in the potential once the solute was gone: 1.\nTo the three boundaries together, at 600 K and a quarter of a monolayer, the free energy of segregation is -0.11 eV. It would be -0.10 without the vibrations and thermal expansion, which are the learned potential's, on the structures that it relaxed.", "cells": [{"cell": "clean grain", "dft_version": "0.2.0", "k_mesh": [6, 6, 6], "energy_eV": -631290.782181443, "stress_GPa": [[-0.0694, 0.0, 0.0], [0.0, -0.0694, -0.0], [0.0, -0.0, -0.0694]], "total_site_moment_bohr_magnetons": 86.29, "start_made_by": "the ideal lattice", "start_angstrom": {"symbols": ["Ni", "Ni", "Ni", "Ni", "Ni", "Ni", "Ni", "Ni", "Ni", "Ni", "Ni", "Ni", "Ni", "Ni", "Ni", "Ni", "Ni", "Ni", "Ni", "Ni", "Ni", "Ni", "Ni", "Ni", "Ni", "Ni", "Ni", "Ni", "Ni", "Ni", "Ni", "Ni", "Ni", "Ni", "Ni", "Ni", "Ni", "Ni", "Ni", "Ni", "Ni", "Ni", "Ni", "Ni", "Ni", "Ni", "Ni", "Ni", "Ni", "Ni", "Ni", "Ni", "Ni", "Ni", "Ni", "Ni", "Ni", "Ni", "Ni", "Ni", "Ni", "Ni", "Ni", "Ni", "Ni", "Ni", "Ni", "Ni", "Ni", "Ni", "Ni", "Ni", "Ni", "Ni", "Ni", "Ni", "Ni", "Ni", "Ni", "Ni", "Ni", "Ni", "Ni", "Ni", "Ni", "Ni", "Ni", "Ni", "Ni", "Ni", "Ni", "Ni", "Ni", "Ni", "Ni", "Ni", "Ni", "Ni", "Ni", "Ni", "Ni", "Ni", "Ni", "Ni", "Ni", "Ni", "Ni", "Ni"], "cell": [[10.4352, 0.0, 0.0], [0.0, 10.4352, 0.0], [0.0, 0.0, 10.4352]], "positions": [[0.0, 0.0, 0.0], [0.0, 1.7392, 1.7392], [1.7392, 0.0, 1.7392], [1.7392, 1.7392, 0.0], [0.0, 0.0, 3.4784], [0.0, 1.7392, 5.2176], [1.7392, 0.0, 5.2176], [1.7392, 1.7392, 3.4784], [0.0, 0.0, 6.9568], [0.0, 1.7392, 8.696], [1.7392, 0.0, 8.696], [1.7392, 1.7392, 6.9568], [0.0, 3.4784, 0.0], [0.0, 5.2176, 1.7392], [1.7392, 3.4784, 1.7392], [1.7392, 5.2176, 0.0], [0.0, 3.4784, 3.4784], [0.0, 5.2176, 5.2176], [1.7392, 3.4784, 5.2176], [1.7392, 5.2176, 3.4784], [0.0, 3.4784, 6.9568], [0.0, 5.2176, 8.696], [1.7392, 3.4784, 8.696], [1.7392, 5.2176, 6.9568], [0.0, 6.9568, 0.0], [0.0, 8.696, 1.7392], [1.7392, 6.9568, 1.7392], [1.7392, 8.696, 0.0], [0.0, 6.9568, 3.4784], [0.0, 8.696, 5.2176], [1.7392, 6.9568, 5.2176], [1.7392, 8.696, 3.4784], [0.0, 6.9568, 6.9568], [0.0, 8.696, 8.696], [1.7392, 6.9568, 8.696], [1.7392, 8.696, 6.9568], [3.4784, 0.0, 0.0], [3.4784, 1.7392, 1.7392], [5.2176, 0.0, 1.7392], [5.2176, 1.7392, 0.0], [3.4784, 0.0, 3.4784], [3.4784, 1.7392, 5.2176], [5.2176, 0.0, 5.2176], [5.2176, 1.7392, 3.4784], [3.4784, 0.0, 6.9568], [3.4784, 1.7392, 8.696], [5.2176, 0.0, 8.696], [5.2176, 1.7392, 6.9568], [3.4784, 3.4784, 0.0], [3.4784, 5.2176, 1.7392], [5.2176, 3.4784, 1.7392], [5.2176, 5.2176, 0.0], [3.4784, 3.4784, 3.4784], [3.4784, 5.2176, 5.2176], [5.2176, 3.4784, 5.2176], [5.2176, 5.2176, 3.4784], [3.4784, 3.4784, 6.9568], [3.4784, 5.2176, 8.696], [5.2176, 3.4784, 8.696], [5.2176, 5.2176, 6.9568], [3.4784, 6.9568, 0.0], [3.4784, 8.696, 1.7392], [5.2176, 6.9568, 1.7392], [5.2176, 8.696, 0.0], [3.4784, 6.9568, 3.4784], [3.4784, 8.696, 5.2176], [5.2176, 6.9568, 5.2176], [5.2176, 8.696, 3.4784], [3.4784, 6.9568, 6.9568], [3.4784, 8.696, 8.696], [5.2176, 6.9568, 8.696], [5.2176, 8.696, 6.9568], [6.9568, 0.0, 0.0], [6.9568, 1.7392, 1.7392], [8.696, 0.0, 1.7392], [8.696, 1.7392, 0.0], [6.9568, 0.0, 3.4784], [6.9568, 1.7392, 5.2176], [8.696, 0.0, 5.2176], [8.696, 1.7392, 3.4784], [6.9568, 0.0, 6.9568], [6.9568, 1.7392, 8.696], [8.696, 0.0, 8.696], [8.696, 1.7392, 6.9568], [6.9568, 3.4784, 0.0], [6.9568, 5.2176, 1.7392], [8.696, 3.4784, 1.7392], [8.696, 5.2176, 0.0], [6.9568, 3.4784, 3.4784], [6.9568, 5.2176, 5.2176], [8.696, 3.4784, 5.2176], [8.696, 5.2176, 3.4784], [6.9568, 3.4784, 6.9568], [6.9568, 5.2176, 8.696], [8.696, 3.4784, 8.696], [8.696, 5.2176, 6.9568], [6.9568, 6.9568, 0.0], [6.9568, 8.696, 1.7392], [8.696, 6.9568, 1.7392], [8.696, 8.696, 0.0], [6.9568, 6.9568, 3.4784], [6.9568, 8.696, 5.2176], [8.696, 6.9568, 5.2176], [8.696, 8.696, 3.4784], [6.9568, 6.9568, 6.9568], [6.9568, 8.696, 8.696], [8.696, 6.9568, 8.696], [8.696, 8.696, 6.9568]]}, "relaxed_by_dft_angstrom": {"symbols": ["Ni", "Ni", "Ni", "Ni", "Ni", "Ni", "Ni", "Ni", "Ni", "Ni", "Ni", "Ni", "Ni", "Ni", "Ni", "Ni", "Ni", "Ni", "Ni", "Ni", "Ni", "Ni", "Ni", "Ni", "Ni", "Ni", "Ni", "Ni", "Ni", "Ni", "Ni", "Ni", "Ni", "Ni", "Ni", "Ni", "Ni", "Ni", "Ni", "Ni", "Ni", "Ni", "Ni", "Ni", "Ni", "Ni", "Ni", "Ni", "Ni", "Ni", "Ni", "Ni", "Ni", "Ni", "Ni", "Ni", "Ni", "Ni", "Ni", "Ni", "Ni", "Ni", "Ni", "Ni", "Ni", "Ni", "Ni", "Ni", "Ni", "Ni", "Ni", "Ni", "Ni", "Ni", "Ni", "Ni", "Ni", "Ni", "Ni", "Ni", "Ni", "Ni", "Ni", "Ni", "Ni", "Ni", "Ni", "Ni", "Ni", "Ni", "Ni", "Ni", "Ni", "Ni", "Ni", "Ni", "Ni", "Ni", "Ni", "Ni", "Ni", "Ni", "Ni", "Ni", "Ni", "Ni", "Ni", "Ni"], "cell": [[10.4352, 0.0, 0.0], [0.0, 10.4352, 0.0], [0.0, 0.0, 10.4352]], "positions": [[-0.0, -0.0, -0.0], [-0.0, 1.7392, 1.7392], [1.7392, -0.0, 1.7392], [1.7392, 1.7392, -0.0], [-0.0, -0.0, 3.4784], [-0.0, 1.7392, 5.2176], [1.7392, -0.0, 5.2176], [1.7392, 1.7392, 3.4784], [-0.0, -0.0, 6.9568], [-0.0, 1.7392, 8.696], [1.7392, -0.0, 8.696], [1.7392, 1.7392, 6.9568], [-0.0, 3.4784, -0.0], [-0.0, 5.2176, 1.7392], [1.7392, 3.4784, 1.7392], [1.7392, 5.2176, -0.0], [-0.0, 3.4784, 3.4784], [-0.0, 5.2176, 5.2176], [1.7392, 3.4784, 5.2176], [1.7392, 5.2176, 3.4784], [-0.0, 3.4784, 6.9568], [-0.0, 5.2176, 8.696], [1.7392, 3.4784, 8.696], [1.7392, 5.2176, 6.9568], [-0.0, 6.9568, -0.0], [-0.0, 8.696, 1.7392], [1.7392, 6.9568, 1.7392], [1.7392, 8.696, -0.0], [-0.0, 6.9568, 3.4784], [-0.0, 8.696, 5.2176], [1.7392, 6.9568, 5.2176], [1.7392, 8.696, 3.4784], [-0.0, 6.9568, 6.9568], [-0.0, 8.696, 8.696], [1.7392, 6.9568, 8.696], [1.7392, 8.696, 6.9568], [3.4784, -0.0, -0.0], [3.4784, 1.7392, 1.7392], [5.2176, -0.0, 1.7392], [5.2176, 1.7392, -0.0], [3.4784, -0.0, 3.4784], [3.4784, 1.7392, 5.2176], [5.2176, -0.0, 5.2176], [5.2176, 1.7392, 3.4784], [3.4784, -0.0, 6.9568], [3.4784, 1.7392, 8.696], [5.2176, -0.0, 8.696], [5.2176, 1.7392, 6.9568], [3.4784, 3.4784, -0.0], [3.4784, 5.2176, 1.7392], [5.2176, 3.4784, 1.7392], [5.2176, 5.2176, -0.0], [3.4784, 3.4784, 3.4784], [3.4784, 5.2176, 5.2176], [5.2176, 3.4784, 5.2176], [5.2176, 5.2176, 3.4784], [3.4784, 3.4784, 6.9568], [3.4784, 5.2176, 8.696], [5.2176, 3.4784, 8.696], [5.2176, 5.2176, 6.9568], [3.4784, 6.9568, -0.0], [3.4784, 8.696, 1.7392], [5.2176, 6.9568, 1.7392], [5.2176, 8.696, -0.0], [3.4784, 6.9568, 3.4784], [3.4784, 8.696, 5.2176], [5.2176, 6.9568, 5.2176], [5.2176, 8.696, 3.4784], [3.4784, 6.9568, 6.9568], [3.4784, 8.696, 8.696], [5.2176, 6.9568, 8.696], [5.2176, 8.696, 6.9568], [6.9568, -0.0, -0.0], [6.9568, 1.7392, 1.7392], [8.696, -0.0, 1.7392], [8.696, 1.7392, -0.0], [6.9568, -0.0, 3.4784], [6.9568, 1.7392, 5.2176], [8.696, -0.0, 5.2176], [8.696, 1.7392, 3.4784], [6.9568, -0.0, 6.9568], [6.9568, 1.7392, 8.696], [8.696, -0.0, 8.696], [8.696, 1.7392, 6.9568], [6.9568, 3.4784, -0.0], [6.9568, 5.2176, 1.7392], [8.696, 3.4784, 1.7392], [8.696, 5.2176, -0.0], [6.9568, 3.4784, 3.4784], [6.9568, 5.2176, 5.2176], [8.696, 3.4784, 5.2176], [8.696, 5.2176, 3.4784], [6.9568, 3.4784, 6.9568], [6.9568, 5.2176, 8.696], [8.696, 3.4784, 8.696], [8.696, 5.2176, 6.9568], [6.9568, 6.9568, -0.0], [6.9568, 8.696, 1.7392], [8.696, 6.9568, 1.7392], [8.696, 8.696, -0.0], [6.9568, 6.9568, 3.4784], [6.9568, 8.696, 5.2176], [8.696, 6.9568, 5.2176], [8.696, 8.696, 3.4784], [6.9568, 6.9568, 6.9568], [6.9568, 8.696, 8.696], [8.696, 6.9568, 8.696], [8.696, 8.696, 6.9568]]}}, {"cell": "grain with one Fe", "site": "in place of one Ni, 12 neighbours at 2.46 Å and the next at 3.48, +3.1 µB", "energy_from_the_grain_eV": 0.0, "dft_version": "0.2.0", "k_mesh": [6, 6, 6], "energy_eV": -629931.7936673767, "stress_GPa": [[-0.3038, 0.0, -0.0], [0.0, -0.3038, -0.0], [-0.0, -0.0, -0.3038]], "total_site_moment_bohr_magnetons": 88.31, "start_made_by": "relaxation in the learned potential PET-OMat", "start_angstrom": {"symbols": ["Fe", "Ni", "Ni", "Ni", "Ni", "Ni", "Ni", "Ni", "Ni", "Ni", "Ni", "Ni", "Ni", "Ni", "Ni", "Ni", "Ni", "Ni", "Ni", "Ni", "Ni", "Ni", "Ni", "Ni", "Ni", "Ni", "Ni", "Ni", "Ni", "Ni", "Ni", "Ni", "Ni", "Ni", "Ni", "Ni", "Ni", "Ni", "Ni", "Ni", "Ni", "Ni", "Ni", "Ni", "Ni", "Ni", "Ni", "Ni", "Ni", "Ni", "Ni", "Ni", "Ni", "Ni", "Ni", "Ni", "Ni", "Ni", "Ni", "Ni", "Ni", "Ni", "Ni", "Ni", "Ni", "Ni", "Ni", "Ni", "Ni", "Ni", "Ni", "Ni", "Ni", "Ni", "Ni", "Ni", "Ni", "Ni", "Ni", "Ni", "Ni", "Ni", "Ni", "Ni", "Ni", "Ni", "Ni", "Ni", "Ni", "Ni", "Ni", "Ni", "Ni", "Ni", "Ni", "Ni", "Ni", "Ni", "Ni", "Ni", "Ni", "Ni", "Ni", "Ni", "Ni", "Ni", "Ni", "Ni"], "cell": [[10.4352, 0.0, 0.0], [0.0, 10.4352, 0.0], [0.0, 0.0, 10.4352]], "positions": [[0.001142, 0.002503, 0.005775], [0.001142, 1.740997, 1.744269], [1.739635, 0.002503, 1.744269], [1.739635, 1.740997, 0.005775], [0.001142, 0.002503, 3.485349], [0.001142, 1.742313, 5.223375], [1.740951, 0.002503, 5.223375], [1.739683, 1.741044, 3.483321], [0.001142, 0.002503, 6.961401], [0.001142, 1.740997, 8.702482], [1.739635, 0.002503, 8.702482], [1.739683, 1.741044, 6.963429], [0.001142, 3.482077, 0.005775], [0.001142, 5.220103, 1.745585], [1.739683, 3.480049, 1.744316], [1.740951, 5.220103, 0.005775], [0.001142, 3.487835, 3.491107], [0.001142, 5.220103, 5.223375], [1.742016, 3.480647, 5.223375], [1.742016, 5.220103, 3.483919], [0.001142, 3.487835, 6.955643], [0.001142, 5.220103, 8.701165], [1.739683, 3.480049, 8.702434], [1.742016, 5.220103, 6.962831], [0.001142, 6.958129, 0.005775], [0.001142, 8.69921, 1.744269], [1.739683, 6.960158, 1.744316], [1.739635, 8.69921, 0.005775], [0.001142, 6.952371, 3.491107], [0.001142, 8.697893, 5.223375], [1.742016, 6.95956, 5.223375], [1.739683, 8.699162, 3.483321], [0.001142, 6.952371, 6.955643], [0.001142, 8.69921, 8.702482], [1.739683, 6.960158, 8.702434], [1.739683, 8.699162, 6.963429], [3.480716, 0.002503, 0.005775], [3.478687, 1.741044, 1.744316], [5.218742, 0.002503, 1.745585], [5.218742, 1.742313, 0.005775], [3.486474, 0.002503, 3.491107], [3.479285, 1.743378, 5.223375], [5.218742, 0.002503, 5.223375], [5.218742, 1.743378, 3.483919], [3.486474, 0.002503, 6.955643], [3.478687, 1.741044, 8.702434], [5.218742, 0.002503, 8.701165], [5.218742, 1.743378, 6.962831], [3.486474, 3.487835, 0.005775], [3.479285, 5.220103, 1.74665], [5.218742, 3.480647, 1.74665], [5.218742, 5.220103, 0.005775], [3.479009, 3.480371, 3.483643], [3.47998, 5.220103, 5.223375], [5.218742, 3.481342, 5.223375], [5.218742, 5.220103, 3.484614], [3.479009, 3.480371, 6.963108], [3.479285, 5.220103, 8.7001], [5.218742, 3.480647, 8.7001], [5.218742, 5.220103, 6.962136], [3.486474, 6.952371, 0.005775], [3.478687, 8.699162, 1.744316], [5.218742, 6.95956, 1.74665], [5.218742, 8.697893, 0.005775], [3.479009, 6.959836, 3.483643], [3.479285, 8.696828, 5.223375], [5.218742, 6.958864, 5.223375], [5.218742, 8.696828, 3.483919], [3.479009, 6.959836, 6.963108], [3.478687, 8.699162, 8.702434], [5.218742, 6.95956, 8.7001], [5.218742, 8.696828, 6.962831], [6.956767, 0.002503, 0.005775], [6.958796, 1.741044, 1.744316], [8.697848, 0.002503, 1.744269], [8.697848, 1.740997, 0.005775], [6.951009, 0.002503, 3.491107], [6.958198, 1.743378, 5.223375], [8.696532, 0.002503, 5.223375], [8.697801, 1.741044, 3.483321], [6.951009, 0.002503, 6.955643], [6.958796, 1.741044, 8.702434], [8.697848, 0.002503, 8.702482], [8.697801, 1.741044, 6.963429], [6.951009, 3.487835, 0.005775], [6.958198, 5.220103, 1.74665], [8.697801, 3.480049, 1.744316], [8.696532, 5.220103, 0.005775], [6.958474, 3.480371, 3.483643], [6.957503, 5.220103, 5.223375], [8.695467, 3.480647, 5.223375], [8.695467, 5.220103, 3.483919], [6.958474, 3.480371, 6.963108], [6.958198, 5.220103, 8.7001], [8.697801, 3.480049, 8.702434], [8.695467, 5.220103, 6.962831], [6.951009, 6.952371, 0.005775], [6.958796, 8.699162, 1.744316], [8.697801, 6.960158, 1.744316], [8.697848, 8.69921, 0.005775], [6.958474, 6.959836, 3.483643], [6.958198, 8.696828, 5.223375], [8.695467, 6.95956, 5.223375], [8.697801, 8.699162, 3.483321], [6.958474, 6.959836, 6.963108], [6.958796, 8.699162, 8.702434], [8.697801, 6.960158, 8.702434], [8.697801, 8.699162, 6.963429]]}, "relaxed_by_dft_angstrom": {"symbols": ["Fe", "Ni", "Ni", "Ni", "Ni", "Ni", "Ni", "Ni", "Ni", "Ni", "Ni", "Ni", "Ni", "Ni", "Ni", "Ni", "Ni", "Ni", "Ni", "Ni", "Ni", "Ni", "Ni", "Ni", "Ni", "Ni", "Ni", "Ni", "Ni", "Ni", "Ni", "Ni", "Ni", "Ni", "Ni", "Ni", "Ni", "Ni", "Ni", "Ni", "Ni", "Ni", "Ni", "Ni", "Ni", "Ni", "Ni", "Ni", "Ni", "Ni", "Ni", "Ni", "Ni", "Ni", "Ni", "Ni", "Ni", "Ni", "Ni", "Ni", "Ni", "Ni", "Ni", "Ni", "Ni", "Ni", "Ni", "Ni", "Ni", "Ni", "Ni", "Ni", "Ni", "Ni", "Ni", "Ni", "Ni", "Ni", "Ni", "Ni", "Ni", "Ni", "Ni", "Ni", "Ni", "Ni", "Ni", "Ni", "Ni", "Ni", "Ni", "Ni", "Ni", "Ni", "Ni", "Ni", "Ni", "Ni", "Ni", "Ni", "Ni", "Ni", "Ni", "Ni", "Ni", "Ni", "Ni", "Ni"], "cell": [[10.4352, 0.0, 0.0], [0.0, 10.4352, 0.0], [0.0, 0.0, 10.4352]], "positions": [[0.001142, 0.002503, 0.005775], [0.001142, 1.745485, 1.748757], [1.744124, 0.002503, 1.748757], [1.744124, 1.745485, 0.005775], [0.001142, 0.002503, 3.485362], [0.001142, 1.742082, 5.223375], [1.740721, 0.002503, 5.223375], [1.740232, 1.741593, 3.484235], [0.001142, 0.002503, 6.961388], [0.001142, 1.745485, 8.697993], [1.744124, 0.002503, 8.697993], [1.740232, 1.741593, 6.962515], [0.001142, 3.48209, 0.005775], [0.001142, 5.220103, 1.745354], [1.740232, 3.480963, 1.744865], [1.740721, 5.220103, 0.005775], [0.001142, 3.490271, 3.493543], [0.001142, 5.220103, 5.223375], [1.742749, 3.480588, 5.223375], [1.742749, 5.220103, 3.48386], [0.001142, 3.490271, 6.953208], [0.001142, 5.220103, 8.701396], [1.740232, 3.480963, 8.701885], [1.742749, 5.220103, 6.96289], [0.001142, 6.958116, 0.005775], [0.001142, 8.694721, 1.748757], [1.740232, 6.959243, 1.744865], [1.744124, 8.694721, 0.005775], [0.001142, 6.949936, 3.493543], [0.001142, 8.698124, 5.223375], [1.742749, 6.959618, 5.223375], [1.740232, 8.698613, 3.484235], [0.001142, 6.949936, 6.953208], [0.001142, 8.694721, 8.697993], [1.740232, 6.959243, 8.701885], [1.740232, 8.698613, 6.962515], [3.480729, 0.002503, 0.005775], [3.479601, 1.741593, 1.744865], [5.218742, 0.002503, 1.745354], [5.218742, 1.742082, 0.005775], [3.488909, 0.002503, 3.493543], [3.479227, 1.744111, 5.223375], [5.218742, 0.002503, 5.223375], [5.218742, 1.744111, 3.48386], [3.488909, 0.002503, 6.953208], [3.479601, 1.741593, 8.701885], [5.218742, 0.002503, 8.701396], [5.218742, 1.744111, 6.96289], [3.488909, 3.490271, 0.005775], [3.479227, 5.220103, 1.747383], [5.218742, 3.480588, 1.747383], [5.218742, 5.220103, 0.005775], [3.478855, 3.480216, 3.483488], [3.479989, 5.220103, 5.223375], [5.218742, 3.48135, 5.223375], [5.218742, 5.220103, 3.484622], [3.478855, 3.480216, 6.963262], [3.479227, 5.220103, 8.699368], [5.218742, 3.480588, 8.699368], [5.218742, 5.220103, 6.962128], [3.488909, 6.949936, 0.005775], [3.479601, 8.698613, 1.744865], [5.218742, 6.959618, 1.747383], [5.218742, 8.698124, 0.005775], [3.478855, 6.95999, 3.483488], [3.479227, 8.696096, 5.223375], [5.218742, 6.958856, 5.223375], [5.218742, 8.696096, 3.48386], [3.478855, 6.95999, 6.963262], [3.479601, 8.698613, 8.701885], [5.218742, 6.959618, 8.699368], [5.218742, 8.696096, 6.96289], [6.956755, 0.002503, 0.005775], [6.957882, 1.741593, 1.744865], [8.69336, 0.002503, 1.748757], [8.69336, 1.745485, 0.005775], [6.948574, 0.002503, 3.493543], [6.958257, 1.744111, 5.223375], [8.696763, 0.002503, 5.223375], [8.697252, 1.741593, 3.484235], [6.948574, 0.002503, 6.953208], [6.957882, 1.741593, 8.701885], [8.69336, 0.002503, 8.697993], [8.697252, 1.741593, 6.962515], [6.948574, 3.490271, 0.005775], [6.958257, 5.220103, 1.747383], [8.697252, 3.480963, 1.744865], [8.696763, 5.220103, 0.005775], [6.958629, 3.480216, 3.483488], [6.957494, 5.220103, 5.223375], [8.694734, 3.480588, 5.223375], [8.694734, 5.220103, 3.48386], [6.958629, 3.480216, 6.963262], [6.958257, 5.220103, 8.699368], [8.697252, 3.480963, 8.701885], [8.694734, 5.220103, 6.96289], [6.948574, 6.949936, 0.005775], [6.957882, 8.698613, 1.744865], [8.697252, 6.959243, 1.744865], [8.69336, 8.694721, 0.005775], [6.958629, 6.95999, 3.483488], [6.958257, 8.696096, 5.223375], [8.694734, 6.959618, 5.223375], [8.697252, 8.698613, 3.484235], [6.958629, 6.95999, 6.963262], [6.957882, 8.698613, 8.701885], [8.697252, 6.959243, 8.701885], [8.697252, 8.698613, 6.962515]]}}, {"cell": "clean Σ5(210) tilt boundary", "dft_version": "0.2.0", "k_mesh": [5, 4, 2], "energy_eV": -514375.4687607335, "stress_GPa": [[2.1371, 0.0001, -0.1348], [0.0001, 3.2277, -0.0637], [-0.1348, -0.0637, -0.5934]], "total_site_moment_bohr_magnetons": 72.12, "start_made_by": "relaxation in the learned potential PET-OMat", "start_angstrom": {"symbols": ["Ni", "Ni", "Ni", "Ni", "Ni", "Ni", "Ni", "Ni", "Ni", "Ni", "Ni", "Ni", "Ni", "Ni", "Ni", "Ni", "Ni", "Ni", "Ni", "Ni", "Ni", "Ni", "Ni", "Ni", "Ni", "Ni", "Ni", "Ni", "Ni", "Ni", "Ni", "Ni", "Ni", "Ni", "Ni", "Ni", "Ni", "Ni", "Ni", "Ni", "Ni", "Ni", "Ni", "Ni", "Ni", "Ni", "Ni", "Ni", "Ni", "Ni", "Ni", "Ni", "Ni", "Ni", "Ni", "Ni", "Ni", "Ni", "Ni", "Ni", "Ni", "Ni", "Ni", "Ni", "Ni", "Ni", "Ni", "Ni", "Ni", "Ni", "Ni", "Ni", "Ni", "Ni", "Ni", "Ni", "Ni", "Ni", "Ni", "Ni", "Ni", "Ni", "Ni", "Ni", "Ni", "Ni", "Ni", "Ni"], "cell": [[6.9568, 0.0, 0.0], [0.0, 7.777939, -0.0], [-0.028987, 1.490772, 17.769768]], "positions": [[1.725689, 1.976491, 14.00694], [3.465594, 3.524766, 14.529342], [1.725414, 5.067471, 15.390601], [1.724205, 2.766764, 16.230009], [3.46329, 4.294978, 16.908952], [6.940482, 1.99427, 17.748361], [1.750888, 2.046204, 0.839851], [3.490792, 3.594479, 1.362253], [3.485547, 1.214253, 2.464736], [1.741833, 2.018969, 4.109696], [1.741341, 7.460923, 3.548519], [6.948535, 8.245686, 12.904457], [1.735941, 1.999016, 11.820674], [3.474649, 3.552001, 11.259497], [3.475516, 1.204352, 10.425096], [1.737266, 2.798121, 9.601908], [1.737673, 8.230225, 8.861344], [3.477462, 2.002513, 8.084547], [1.73902, 3.568457, 7.284646], [1.739609, 1.229714, 6.507849], [3.479215, 2.772849, 5.767285], [3.480165, 0.477648, 4.944097], [3.464889, 5.86546, 14.00694], [5.204794, 7.413736, 14.529342], [3.464614, 8.956441, 15.390601], [3.463405, 6.655733, 16.230009], [5.20249, 8.183947, 16.908952], [1.722882, 5.88324, 17.748361], [3.490088, 5.935173, 0.839851], [5.229992, 7.483448, 1.362253], [5.224747, 5.103223, 2.464736], [3.481033, 5.907939, 4.109696], [3.480541, 3.571954, 3.548519], [1.730935, 4.356716, 12.904457], [3.475141, 5.887986, 11.820674], [5.213849, 7.44097, 11.259497], [5.214716, 5.093322, 10.425096], [3.476466, 6.68709, 9.601908], [3.476873, 4.341256, 8.861344], [5.216662, 5.891482, 8.084547], [3.47822, 7.457426, 7.284646], [3.478809, 5.118683, 6.507849], [5.218415, 6.661819, 5.767285], [5.219365, 4.366617, 4.944097], [5.204089, 1.976491, 14.00694], [6.943994, 3.524766, 14.529342], [5.203814, 5.067471, 15.390601], [5.202605, 2.766764, 16.230009], [6.94169, 4.294978, 16.908952], [3.462082, 1.99427, 17.748361], [5.229288, 2.046204, 0.839851], [6.969192, 3.594479, 1.362253], [6.963947, 1.214253, 2.464736], [5.220233, 2.018969, 4.109696], [5.219741, 7.460923, 3.548519], [3.470135, 8.245686, 12.904457], [5.214341, 1.999016, 11.820674], [6.953049, 3.552001, 11.259497], [6.953916, 1.204352, 10.425096], [5.215666, 2.798121, 9.601908], [5.216073, 8.230225, 8.861344], [6.955862, 2.002513, 8.084547], [5.21742, 3.568457, 7.284646], [5.218009, 1.229714, 6.507849], [6.957615, 2.772849, 5.767285], [6.958565, 0.477648, 4.944097], [6.943289, 5.86546, 14.00694], [1.726394, 7.413736, 14.529342], [6.943014, 8.956441, 15.390601], [6.941805, 6.655733, 16.230009], [1.72409, 8.183947, 16.908952], [5.201282, 5.88324, 17.748361], [6.968488, 5.935173, 0.839851], [1.751592, 7.483448, 1.362253], [1.746347, 5.103223, 2.464736], [6.959433, 5.907939, 4.109696], [6.958941, 3.571954, 3.548519], [5.209335, 4.356716, 12.904457], [6.953541, 5.887986, 11.820674], [1.735449, 7.44097, 11.259497], [1.736316, 5.093322, 10.425096], [6.954866, 6.68709, 9.601908], [6.955273, 4.341256, 8.861344], [1.738262, 5.891482, 8.084547], [6.95662, 7.457426, 7.284646], [6.957209, 5.118683, 6.507849], [1.740015, 6.661819, 5.767285], [1.740965, 4.366617, 4.944097]]}, "relaxed_by_dft_angstrom": {"symbols": ["Ni", "Ni", "Ni", "Ni", "Ni", "Ni", "Ni", "Ni", "Ni", "Ni", "Ni", "Ni", "Ni", "Ni", "Ni", "Ni", "Ni", "Ni", "Ni", "Ni", "Ni", "Ni", "Ni", "Ni", "Ni", "Ni", "Ni", "Ni", "Ni", "Ni", "Ni", "Ni", "Ni", "Ni", "Ni", "Ni", "Ni", "Ni", "Ni", "Ni", "Ni", "Ni", "Ni", "Ni", "Ni", "Ni", "Ni", "Ni", "Ni", "Ni", "Ni", "Ni", "Ni", "Ni", "Ni", "Ni", "Ni", "Ni", "Ni", "Ni", "Ni", "Ni", "Ni", "Ni", "Ni", "Ni", "Ni", "Ni", "Ni", "Ni", "Ni", "Ni", "Ni", "Ni", "Ni", "Ni", "Ni", "Ni", "Ni", "Ni", "Ni", "Ni", "Ni", "Ni", "Ni", "Ni", "Ni", "Ni"], "cell": [[6.9568, 0.0, 0.0], [0.0, 7.777939, 0.0], [-0.028987, 1.490772, 17.769768]], "positions": [[1.725985, 1.972552, 14.000252], [3.465675, 3.532944, 14.53777], [1.725301, 5.07047, 15.395501], [1.724402, 2.764962, 16.223142], [3.463093, 4.296779, 16.915819], [6.940594, 1.991271, 17.74346], [1.750807, 2.038026, 0.831423], [3.490496, 3.598417, 1.368941], [3.485881, 1.221099, 2.466996], [1.742325, 2.009432, 4.12137], [1.741879, 7.462393, 3.549347], [6.948201, 8.238841, 12.902197], [1.735403, 1.997546, 11.819846], [3.474157, 3.561537, 11.247823], [3.475233, 1.210341, 10.416541], [1.736974, 2.797215, 9.600503], [1.737571, 8.229402, 8.856808], [3.477402, 2.004237, 8.085435], [1.739079, 3.566733, 7.283758], [1.739711, 1.230537, 6.512385], [3.479508, 2.773755, 5.76869], [3.480449, 0.471659, 4.952652], [3.465185, 5.861522, 14.000252], [5.204875, 7.421913, 14.53777], [3.464501, 8.95944, 15.395501], [3.463602, 6.653932, 16.223142], [5.202293, 8.185749, 16.915819], [1.722994, 5.880241, 17.74346], [3.490007, 5.926995, 0.831423], [5.229696, 7.487387, 1.368941], [5.225081, 5.110068, 2.466996], [3.481525, 5.898402, 4.12137], [3.481079, 3.573424, 3.549347], [1.730601, 4.349871, 12.902197], [3.474603, 5.886515, 11.819846], [5.213357, 7.450507, 11.247823], [5.214433, 5.09931, 10.416541], [3.476174, 6.686184, 9.600503], [3.476771, 4.340433, 8.856808], [5.216602, 5.893207, 8.085435], [3.478279, 7.455702, 7.283758], [3.478911, 5.119506, 6.512385], [5.218708, 6.662724, 5.76869], [5.219649, 4.360629, 4.952652], [5.204385, 1.972552, 14.000252], [6.944075, 3.532944, 14.53777], [5.203701, 5.07047, 15.395501], [5.202802, 2.764962, 16.223142], [6.941493, 4.296779, 16.915819], [3.462194, 1.991271, 17.74346], [5.229207, 2.038026, 0.831423], [6.968896, 3.598417, 1.368941], [6.964281, 1.221099, 2.466996], [5.220725, 2.009432, 4.12137], [5.220279, 7.462393, 3.549347], [3.469801, 8.238841, 12.902197], [5.213803, 1.997546, 11.819846], [6.952557, 3.561537, 11.247823], [6.953633, 1.210341, 10.416541], [5.215374, 2.797215, 9.600503], [5.215971, 8.229402, 8.856808], [6.955802, 2.004237, 8.085435], [5.217479, 3.566733, 7.283758], [5.218111, 1.230537, 6.512385], [6.957908, 2.773755, 5.76869], [6.958849, 0.471659, 4.952652], [6.943585, 5.861522, 14.000252], [1.726475, 7.421913, 14.53777], [6.942901, 8.95944, 15.395501], [6.942002, 6.653932, 16.223142], [1.723893, 8.185749, 16.915819], [5.201394, 5.880241, 17.74346], [6.968407, 5.926995, 0.831423], [1.751296, 7.487387, 1.368941], [1.746681, 5.110068, 2.466996], [6.959925, 5.898402, 4.12137], [6.959479, 3.573424, 3.549347], [5.209001, 4.349871, 12.902197], [6.953003, 5.886515, 11.819846], [1.734957, 7.450507, 11.247823], [1.736033, 5.09931, 10.416541], [6.954574, 6.686184, 9.600503], [6.955171, 4.340433, 8.856808], [1.738202, 5.893207, 8.085435], [6.956679, 7.455702, 7.283758], [6.957311, 5.119506, 6.512385], [1.740308, 6.662724, 5.76869], [1.741249, 4.360629, 4.952652]]}}, {"cell": "Σ5(210) tilt boundary with one Fe", "site": "in place of one Ni, 0.1 Å from site 2, 11 neighbours at 2.41–2.61 Å and the next at 3.17, +3.2 µB", "energy_from_the_grain_eV": -0.057, "dft_version": "0.2.0", "k_mesh": [5, 4, 2], "energy_eV": -513016.5380623142, "stress_GPa": [[1.8407, 0.0005, -0.1367], [0.0005, 2.9797, -0.1513], [-0.1367, -0.1513, -0.6364]], "total_site_moment_bohr_magnetons": 74.22, "start_made_by": "relaxation in the learned potential PET-OMat", "start_angstrom": {"symbols": ["Ni", "Ni", "Ni", "Ni", "Ni", "Ni", "Ni", "Ni", "Ni", "Ni", "Ni", "Ni", "Ni", "Ni", "Ni", "Ni", "Ni", "Ni", "Ni", "Ni", "Ni", "Ni", "Ni", "Ni", "Ni", "Ni", "Ni", "Ni", "Ni", "Ni", "Ni", "Fe", "Ni", "Ni", "Ni", "Ni", "Ni", "Ni", "Ni", "Ni", "Ni", "Ni", "Ni", "Ni", "Ni", "Ni", "Ni", "Ni", "Ni", "Ni", "Ni", "Ni", "Ni", "Ni", "Ni", "Ni", "Ni", "Ni", "Ni", "Ni", "Ni", "Ni", "Ni", "Ni", "Ni", "Ni", "Ni", "Ni", "Ni", "Ni", "Ni", "Ni", "Ni", "Ni", "Ni", "Ni", "Ni", "Ni", "Ni", "Ni", "Ni", "Ni", "Ni", "Ni", "Ni", "Ni", "Ni", "Ni"], "cell": [[6.9568, 0.0, 0.0], [0.0, 7.777939, 0.0], [-0.028987, 1.490772, 17.769768]], "positions": [[1.725369, 1.965784, 14.006128], [3.465545, 3.527456, 14.540945], [1.725934, 5.063973, 15.401342], [1.725716, 2.757466, 16.22706], [3.462792, 4.289701, 16.921728], [6.940784, 1.986922, 17.747109], [1.758321, 2.02938, 0.831731], [3.490394, 3.590175, 1.378763], [3.486373, 1.191326, 2.472342], [1.742337, 2.017319, 4.129699], [1.723326, 7.474327, 3.554159], [6.947942, 8.239969, 12.908873], [1.73522, 2.005144, 11.826674], [3.474426, 3.568396, 11.256981], [3.475938, 1.218737, 10.423462], [1.736446, 2.807391, 9.607819], [1.738952, 8.239009, 8.865929], [3.477474, 2.017037, 8.094366], [1.741426, 3.580667, 7.289415], [1.744151, 1.241654, 6.522364], [3.479237, 2.790306, 5.778083], [3.480341, 0.481786, 4.956964], [3.464626, 5.857147, 14.007465], [5.205064, 7.415583, 14.54241], [3.464028, 8.951695, 15.400566], [3.463463, 6.646911, 16.232267], [5.200609, 8.178052, 16.920251], [1.72344, 5.873409, 17.752382], [3.489622, 5.919887, 0.855676], [5.236072, 7.480535, 1.372644], [5.245651, 5.111099, 2.472084], [3.480521, 5.914217, 4.067436], [3.48032, 3.57341, 3.556235], [1.730481, 4.350608, 12.909774], [3.475024, 5.893018, 11.827526], [5.213467, 7.457917, 11.254813], [5.215717, 5.107764, 10.42357], [3.476524, 6.694108, 9.608544], [3.477004, 4.348678, 8.871541], [5.213466, 5.903502, 8.089758], [3.478499, 7.467991, 7.291661], [3.478605, 5.137325, 6.504296], [5.214164, 6.673571, 5.775114], [5.216086, 4.373154, 4.956275], [5.203573, 1.96532, 14.006417], [6.943743, 3.526145, 14.541453], [5.20229, 5.064103, 15.401835], [5.20149, 2.757712, 16.226896], [6.941664, 4.290068, 16.917087], [3.46221, 1.979713, 17.749053], [5.221489, 2.029628, 0.831291], [6.968315, 3.578225, 1.370673], [6.963626, 1.246813, 2.465788], [5.220018, 2.017315, 4.129735], [5.237718, 7.473162, 3.55401], [3.470076, 8.240156, 12.909102], [5.214927, 2.005655, 11.826675], [6.953198, 3.569703, 11.253229], [6.954192, 1.218459, 10.423654], [5.216459, 2.807283, 9.607698], [5.21522, 8.239256, 8.865771], [6.956031, 2.015901, 8.093842], [5.215242, 3.580448, 7.289181], [5.21361, 1.242022, 6.522216], [6.957974, 2.776591, 5.779682], [6.958544, 0.481111, 4.971796], [6.942791, 5.854149, 14.007272], [1.725869, 7.415571, 14.542225], [6.94271, 8.952735, 15.401486], [6.942301, 6.646634, 16.227659], [1.725456, 8.178171, 16.920556], [5.201043, 5.873694, 17.752062], [6.968283, 5.91633, 0.82572], [1.744425, 7.480286, 1.373067], [1.725577, 5.110612, 2.471376], [6.959879, 5.904849, 4.137776], [6.958798, 3.579739, 3.557479], [5.209308, 4.35122, 12.909723], [6.953319, 5.894452, 11.827593], [1.735781, 7.457933, 11.255106], [1.735964, 5.108364, 10.423226], [6.954727, 6.694293, 9.608302], [6.955409, 4.351768, 8.860655], [1.741788, 5.903923, 8.089647], [6.956702, 7.469936, 7.300502], [6.957287, 5.131309, 6.517788], [1.744235, 6.673674, 5.774837], [1.744077, 4.372407, 4.956507]]}, "relaxed_by_dft_angstrom": {"symbols": ["Ni", "Ni", "Ni", "Ni", "Ni", "Ni", "Ni", "Ni", "Ni", "Ni", "Ni", "Ni", "Ni", "Ni", "Ni", "Ni", "Ni", "Ni", "Ni", "Ni", "Ni", "Ni", "Ni", "Ni", "Ni", "Ni", "Ni", "Ni", "Ni", "Ni", "Ni", "Fe", "Ni", "Ni", "Ni", "Ni", "Ni", "Ni", "Ni", "Ni", "Ni", "Ni", "Ni", "Ni", "Ni", "Ni", "Ni", "Ni", "Ni", "Ni", "Ni", "Ni", "Ni", "Ni", "Ni", "Ni", "Ni", "Ni", "Ni", "Ni", "Ni", "Ni", "Ni", "Ni", "Ni", "Ni", "Ni", "Ni", "Ni", "Ni", "Ni", "Ni", "Ni", "Ni", "Ni", "Ni", "Ni", "Ni", "Ni", "Ni", "Ni", "Ni", "Ni", "Ni", "Ni", "Ni", "Ni", "Ni"], "cell": [[6.9568, 0.0, 0.0], [0.0, 7.777939, 0.0], [-0.028987, 1.490772, 17.769768]], "positions": [[1.7257, 1.968139, 14.007849], [3.465537, 3.528594, 14.54126], [1.726415, 5.064182, 15.401551], [1.725154, 2.75777, 16.230234], [3.462907, 4.29011, 16.923138], [6.94051, 1.987136, 17.751183], [1.759818, 2.028726, 0.836732], [3.490433, 3.58804, 1.381451], [3.485819, 1.184465, 2.473997], [1.740768, 2.020067, 4.130209], [1.706284, 7.484279, 3.557188], [6.948101, 8.239733, 12.910241], [1.733404, 2.003943, 11.827594], [3.474125, 3.566206, 11.258033], [3.475194, 1.216807, 10.424737], [1.736402, 2.806409, 9.607759], [1.738364, 8.238798, 8.865651], [3.47742, 2.016875, 8.094693], [1.741107, 3.580749, 7.289531], [1.745604, 1.242674, 6.521967], [3.479525, 2.792762, 5.7778], [3.480498, 0.483524, 4.95123], [3.465075, 5.859092, 14.007888], [5.205149, 7.41665, 14.541883], [3.464371, 8.952501, 15.400046], [3.463351, 6.647051, 16.233407], [5.199078, 8.178753, 16.919265], [1.723541, 5.873185, 17.752257], [3.48979, 5.917273, 0.857822], [5.235003, 7.4757, 1.375132], [5.264017, 5.105782, 2.460785], [3.482033, 5.923458, 4.024324], [3.481041, 3.560751, 3.556401], [1.730041, 4.351889, 12.909371], [3.474584, 5.891676, 11.827336], [5.212969, 7.455463, 11.256336], [5.215669, 5.106216, 10.42423], [3.476143, 6.693259, 9.607533], [3.47673, 4.347844, 8.873485], [5.213594, 5.903459, 8.090457], [3.478297, 7.468143, 7.288878], [3.47907, 5.137278, 6.510527], [5.215948, 6.673883, 5.775239], [5.212254, 4.374853, 4.95504], [5.204497, 1.968198, 14.007847], [6.944006, 3.527403, 14.541163], [5.202319, 5.064158, 15.401499], [5.201683, 2.757766, 16.230264], [6.941384, 4.289066, 16.916961], [3.461946, 1.979309, 17.751282], [5.219883, 2.028771, 0.836582], [6.968532, 3.576854, 1.370076], [6.964166, 1.2475, 2.461562], [5.222239, 2.020202, 4.130101], [5.256156, 7.484547, 3.55703], [3.469708, 8.241634, 12.908181], [5.215746, 2.003891, 11.827582], [6.952533, 3.56775, 11.253903], [6.953624, 1.216935, 10.423591], [5.215947, 2.806422, 9.607779], [5.215137, 8.238795, 8.865689], [6.955787, 2.015916, 8.093522], [5.215516, 3.580751, 7.289584], [5.21226, 1.242675, 6.521949], [6.957962, 2.777783, 5.780054], [6.95886, 0.488061, 4.981446], [6.943487, 5.85585, 14.008392], [1.72597, 7.416634, 14.541999], [6.942765, 8.953773, 15.403273], [6.941814, 6.646427, 16.228274], [1.726761, 8.178723, 16.919414], [5.200391, 5.873213, 17.752008], [6.968125, 5.916927, 0.820786], [1.745601, 7.475377, 1.375446], [1.70768, 5.10553, 2.461036], [6.959833, 5.904142, 4.142753], [6.959829, 3.580062, 3.559228], [5.209356, 4.351798, 12.909393], [6.952991, 5.893509, 11.828175], [1.735294, 7.455459, 11.256304], [1.734771, 5.106158, 10.424258], [6.954583, 6.693755, 9.609221], [6.955195, 4.35165, 8.860301], [1.741256, 5.903428, 8.090416], [6.95664, 7.470568, 7.303434], [6.9573, 5.129871, 6.517917], [1.743069, 6.673941, 5.775302], [1.748793, 4.375014, 4.955228]]}}, {"cell": "Σ5(210) tilt boundary with one Fe", "site": "in place of one Ni, 0.0 Å from site 3, 12 neighbours at 2.53–2.64 Å and the next at 3.44, +3.3 µB", "energy_from_the_grain_eV": -0.053, "dft_version": "0.2.0", "k_mesh": [5, 4, 2], "energy_eV": -513016.5332531723, "stress_GPa": [[1.9031, 0.0002, -0.1342], [0.0002, 3.0281, -0.0688], [-0.1342, -0.0688, -0.8614]], "total_site_moment_bohr_magnetons": 74.19, "start_made_by": "relaxation in the learned potential PET-OMat", "start_angstrom": {"symbols": ["Ni", "Ni", "Ni", "Ni", "Ni", "Ni", "Ni", "Ni", "Ni", "Ni", "Ni", "Ni", "Ni", "Ni", "Ni", "Ni", "Ni", "Ni", "Ni", "Ni", "Ni", "Ni", "Ni", "Ni", "Ni", "Ni", "Ni", "Ni", "Ni", "Ni", "Ni", "Ni", "Ni", "Ni", "Ni", "Ni", "Ni", "Ni", "Ni", "Ni", "Ni", "Ni", "Ni", "Ni", "Ni", "Ni", "Ni", "Ni", "Ni", "Ni", "Ni", "Ni", "Ni", "Ni", "Ni", "Fe", "Ni", "Ni", "Ni", "Ni", "Ni", "Ni", "Ni", "Ni", "Ni", "Ni", "Ni", "Ni", "Ni", "Ni", "Ni", "Ni", "Ni", "Ni", "Ni", "Ni", "Ni", "Ni", "Ni", "Ni", "Ni", "Ni", "Ni", "Ni", "Ni", "Ni", "Ni", "Ni"], "cell": [[6.9568, 0.0, 0.0], [0.0, 7.777939, 0.0], [-0.028987, 1.490772, 17.769768]], "positions": [[1.716542, 1.982364, 14.010675], [3.465744, 3.528526, 14.543726], [1.726647, 5.07965, 15.403667], [1.726963, 2.771715, 16.232131], [3.463653, 4.303817, 16.922148], [6.941067, 1.998131, 17.74923], [1.74935, 2.047001, 0.842809], [3.490194, 3.607441, 1.373887], [3.484927, 1.224899, 2.475751], [1.741209, 2.008283, 4.126629], [1.74182, 7.459981, 3.554702], [6.948505, 8.244548, 12.909092], [1.726348, 1.998858, 11.820698], [3.474293, 3.550111, 11.255644], [3.475046, 1.209115, 10.422463], [1.739005, 2.794824, 9.603531], [1.738854, 8.227567, 8.859613], [3.477481, 2.005039, 8.080965], [1.738564, 3.564997, 7.286342], [1.738834, 1.229452, 6.515384], [3.479437, 2.773427, 5.770967], [3.479986, 0.471043, 4.957215], [3.464905, 5.865599, 14.009681], [5.200231, 7.429755, 14.543781], [3.464731, 8.966201, 15.400517], [3.464096, 6.661223, 16.230819], [5.200243, 8.193226, 16.924875], [1.725561, 5.888577, 17.752126], [3.49042, 5.937363, 0.841133], [5.230994, 7.49712, 1.37572], [5.223626, 5.112179, 2.474461], [3.48138, 5.897061, 4.12797], [3.480201, 3.571359, 3.554108], [1.732013, 4.353432, 12.908214], [3.474183, 5.88611, 11.821587], [5.208597, 7.450645, 11.255324], [5.212419, 5.100563, 10.420355], [3.475996, 6.68482, 9.603683], [3.476776, 4.337352, 8.861765], [5.214595, 5.891151, 8.087957], [3.478107, 7.455411, 7.286973], [3.478895, 5.11825, 6.517749], [5.218452, 6.661391, 5.772879], [5.219646, 4.359862, 4.956643], [5.213754, 1.983016, 14.010438], [6.944416, 3.55217, 14.554391], [5.202854, 5.079543, 15.40335], [5.201209, 2.771623, 16.232329], [6.941808, 4.302936, 16.925924], [3.462679, 2.004784, 17.759943], [5.230959, 2.047042, 0.84317], [6.969181, 3.609987, 1.374823], [6.964739, 1.223389, 2.474102], [5.221002, 2.00834, 4.126177], [5.218744, 7.460534, 3.554748], [3.468903, 8.243764, 12.909254], [5.222134, 1.998879, 11.820693], [6.952657, 3.573194, 11.243166], [6.953708, 1.204308, 10.417484], [5.213063, 2.795019, 9.603744], [5.214578, 8.227324, 8.860067], [6.955648, 2.001721, 8.09022], [5.217767, 3.565175, 7.286534], [5.218684, 1.229215, 6.515377], [6.95757, 2.772436, 5.773291], [6.958627, 0.470242, 4.956367], [6.943585, 5.875576, 14.008047], [1.731276, 7.42953, 14.54435], [6.942991, 8.96164, 15.406559], [6.942159, 6.656542, 16.242504], [1.726725, 8.19311, 16.924767], [5.19968, 5.888208, 17.752325], [6.96832, 5.93624, 0.84272], [1.750095, 7.496825, 1.375448], [1.7476, 5.11287, 2.475033], [6.959363, 5.897537, 4.125753], [6.958769, 3.571356, 3.554113], [5.207584, 4.353141, 12.908276], [6.952877, 5.891656, 11.823388], [1.739264, 7.450329, 11.254108], [1.738297, 5.099845, 10.420506], [6.954556, 6.6789, 9.594176], [6.955287, 4.337551, 8.858818], [1.740008, 5.890861, 8.087881], [6.956523, 7.454596, 7.286213], [6.957102, 5.118455, 6.516096], [1.74025, 6.661384, 5.77293], [1.740684, 4.360122, 4.956686]]}, "relaxed_by_dft_angstrom": {"symbols": ["Ni", "Ni", "Ni", "Ni", "Ni", "Ni", "Ni", "Ni", "Ni", "Ni", "Ni", "Ni", "Ni", "Ni", "Ni", "Ni", "Ni", "Ni", "Ni", "Ni", "Ni", "Ni", "Ni", "Ni", "Ni", "Ni", "Ni", "Ni", "Ni", "Ni", "Ni", "Ni", "Ni", "Ni", "Ni", "Ni", "Ni", "Ni", "Ni", "Ni", "Ni", "Ni", "Ni", "Ni", "Ni", "Ni", "Ni", "Ni", "Ni", "Ni", "Ni", "Ni", "Ni", "Ni", "Ni", "Fe", "Ni", "Ni", "Ni", "Ni", "Ni", "Ni", "Ni", "Ni", "Ni", "Ni", "Ni", "Ni", "Ni", "Ni", "Ni", "Ni", "Ni", "Ni", "Ni", "Ni", "Ni", "Ni", "Ni", "Ni", "Ni", "Ni", "Ni", "Ni", "Ni", "Ni", "Ni", "Ni"], "cell": [[6.9568, 0.0, 0.0], [0.0, 7.777939, 0.0], [-0.028987, 1.490772, 17.769768]], "positions": [[1.7086, 1.982499, 14.013085], [3.465739, 3.519445, 14.535352], [1.729171, 5.076867, 15.401482], [1.726939, 2.772083, 16.235606], [3.463109, 4.300888, 16.920192], [6.940545, 1.998344, 17.750442], [1.749331, 2.045664, 0.845349], [3.490475, 3.604507, 1.373432], [3.485809, 1.224072, 2.474904], [1.741937, 2.012663, 4.124251], [1.741909, 7.464025, 3.556079], [6.948156, 8.245376, 12.908876], [1.716945, 2.00017, 11.82141], [3.47408, 3.540717, 11.263372], [3.475309, 1.216015, 10.41887], [1.740502, 2.795482, 9.602492], [1.737955, 8.228811, 8.857369], [3.477308, 2.00694, 8.076836], [1.738155, 3.566712, 7.285389], [1.738602, 1.230755, 6.514094], [3.479394, 2.776026, 5.769603], [3.480314, 0.4742, 4.956329], [3.465019, 5.86437, 14.009036], [5.198667, 7.421365, 14.553791], [3.464445, 8.973747, 15.407197], [3.463515, 6.660801, 16.230843], [5.201325, 8.192968, 16.926552], [1.725689, 5.886798, 17.751262], [3.489932, 5.93608, 0.842261], [5.231459, 7.4935, 1.377148], [5.223155, 5.112255, 2.47371], [3.481359, 5.901355, 4.126435], [3.48098, 3.575995, 3.554416], [1.721771, 4.352691, 12.908341], [3.474826, 5.882748, 11.821967], [5.207448, 7.443148, 11.244818], [5.209785, 5.097424, 10.422129], [3.476168, 6.686105, 9.604818], [3.476629, 4.336383, 8.862527], [5.213533, 5.891643, 8.08881], [3.478141, 7.457115, 7.286779], [3.478761, 5.120078, 6.516624], [5.21859, 6.663287, 5.773239], [5.220471, 4.363591, 4.955057], [5.221867, 1.982463, 14.012944], [6.944033, 3.551297, 14.559795], [5.199795, 5.076853, 15.4014], [5.200152, 2.772033, 16.235519], [6.941441, 4.30398, 16.925601], [3.462117, 2.004148, 17.764401], [5.230566, 2.045644, 0.845231], [6.968788, 3.606491, 1.375217], [6.964193, 1.224333, 2.473741], [5.220876, 2.01267, 4.124331], [5.219963, 7.463993, 3.556064], [3.470132, 8.262776, 12.911201], [5.232279, 2.000287, 11.821269], [6.952643, 3.572517, 11.235491], [6.953623, 1.200954, 10.414871], [5.211722, 2.7955, 9.602393], [5.215461, 8.228824, 8.857344], [6.955731, 2.003652, 8.090821], [5.218166, 3.566703, 7.285377], [5.218973, 1.230747, 6.514122], [6.957777, 2.774898, 5.773082], [6.958694, 0.473951, 4.956196], [6.94367, 5.869974, 14.009462], [1.732651, 7.421619, 14.553408], [6.942898, 8.95833, 15.409998], [6.942006, 6.654581, 16.24382], [1.724848, 8.192981, 16.926495], [5.198603, 5.886839, 17.751257], [6.968391, 5.933493, 0.84384], [1.749436, 7.493535, 1.377146], [1.748423, 5.112173, 2.47368], [6.959812, 5.901586, 4.12327], [6.959335, 3.574484, 3.554208], [5.21789, 4.352719, 12.908106], [6.952869, 5.887102, 11.822732], [1.741065, 7.442935, 11.244825], [1.74062, 5.097519, 10.422246], [6.954493, 6.677315, 9.593224], [6.955117, 4.339769, 8.857342], [1.741068, 5.891659, 8.088841], [6.95658, 7.455093, 7.285382], [6.9572, 5.1194, 6.515362], [1.740138, 6.663279, 5.77322], [1.740154, 4.363544, 4.95503]]}}, {"cell": "Σ5(210) tilt boundary with one Fe", "site": "in place of one Ni, 0.0 Å from site 4, 12 neighbours at 2.37–2.59 Å and the next at 3.36, +3.1 µB", "energy_from_the_grain_eV": -0.031, "dft_version": "0.2.0", "k_mesh": [5, 4, 2], "energy_eV": -513016.5114402314, "stress_GPa": [[1.8402, 0.0004, -0.1348], [0.0004, 2.9364, -0.0753], [-0.1348, -0.0753, -0.745]], "total_site_moment_bohr_magnetons": 74.2, "start_made_by": "relaxation in the learned potential PET-OMat", "start_angstrom": {"symbols": ["Ni", "Ni", "Ni", "Ni", "Ni", "Ni", "Ni", "Ni", "Ni", "Ni", "Ni", "Ni", "Ni", "Ni", "Ni", "Ni", "Ni", "Ni", "Ni", "Ni", "Ni", "Ni", "Ni", "Ni", "Ni", "Ni", "Ni", "Ni", "Ni", "Ni", "Ni", "Ni", "Ni", "Ni", "Ni", "Ni", "Ni", "Ni", "Ni", "Ni", "Ni", "Ni", "Ni", "Ni", "Ni", "Ni", "Ni", "Ni", "Ni", "Ni", "Ni", "Ni", "Ni", "Ni", "Ni", "Ni", "Ni", "Ni", "Fe", "Ni", "Ni", "Ni", "Ni", "Ni", "Ni", "Ni", "Ni", "Ni", "Ni", "Ni", "Ni", "Ni", "Ni", "Ni", "Ni", "Ni", "Ni", "Ni", "Ni", "Ni", "Ni", "Ni", "Ni", "Ni", "Ni", "Ni", "Ni", "Ni"], "cell": [[6.9568, 0.0, 0.0], [0.0, 7.777939, 0.0], [-0.028987, 1.490772, 17.769768]], "positions": [[1.723694, 1.976273, 14.014084], [3.466243, 3.537132, 14.543285], [1.727402, 5.075922, 15.401825], [1.725647, 2.772628, 16.232729], [3.463721, 4.30383, 16.922843], [6.941195, 1.99991, 17.752177], [1.750653, 2.04646, 0.840626], [3.490327, 3.607125, 1.373854], [3.485043, 1.223841, 2.47309], [1.742279, 2.007467, 4.126291], [1.740701, 7.45949, 3.552874], [6.948214, 8.243638, 12.91402], [1.751379, 2.003205, 11.832742], [3.474092, 3.568984, 11.228158], [3.475196, 1.213149, 10.418908], [1.731735, 2.796483, 9.606092], [1.738135, 8.229789, 8.861696], [3.477211, 2.004314, 8.091786], [1.737876, 3.564146, 7.289072], [1.739027, 1.229108, 6.517427], [3.479321, 2.771487, 5.774453], [3.479936, 0.470246, 4.955343], [3.465465, 5.869353, 14.005079], [5.207439, 7.42624, 14.547145], [3.464835, 8.964258, 15.402823], [3.464168, 6.659758, 16.229955], [5.202035, 8.192488, 16.923249], [1.723752, 5.887742, 17.749083], [3.490587, 5.93457, 0.83899], [5.229147, 7.49631, 1.37373], [5.224917, 5.112249, 2.472138], [3.481414, 5.89674, 4.125567], [3.480195, 3.570475, 3.553647], [1.730328, 4.35157, 12.906362], [3.47428, 5.863517, 11.824501], [5.20511, 7.454138, 11.252559], [5.223448, 5.104606, 10.418734], [3.475854, 6.687773, 9.606549], [3.476752, 4.35352, 8.85323], [5.220372, 5.894888, 8.089111], [3.478039, 7.448489, 7.278009], [3.478926, 5.117134, 6.514546], [5.220217, 6.660807, 5.771595], [5.219148, 4.35809, 4.955955], [5.207185, 1.975825, 14.014197], [6.944363, 3.537788, 14.546835], [5.202473, 5.075742, 15.40178], [5.202772, 2.772403, 16.232969], [6.942001, 4.304209, 16.922335], [3.462706, 1.999242, 17.750419], [5.229804, 2.046515, 0.840616], [6.969217, 3.608879, 1.373002], [6.964711, 1.222497, 2.472934], [5.219911, 2.007564, 4.1259], [5.21993, 7.46004, 3.553033], [3.469892, 8.231753, 12.910602], [5.196453, 2.003548, 11.832838], [6.95214, 3.568494, 11.260378], [6.952585, 1.215281, 10.445367], [5.219602, 2.796637, 9.606064], [5.214556, 8.22949, 8.861214], [6.955157, 1.998518, 8.09352], [5.21823, 3.564268, 7.289043], [5.218332, 1.228984, 6.517106], [6.957639, 2.774436, 5.766583], [6.958665, 0.471236, 4.956579], [6.943581, 5.862076, 14.008402], [1.724654, 7.426311, 14.5463], [6.943365, 8.966623, 15.408837], [6.942321, 6.66012, 16.229881], [1.725196, 8.192216, 16.922848], [5.201655, 5.887392, 17.749283], [6.968358, 5.935665, 0.838004], [1.752103, 7.495721, 1.373361], [1.746426, 5.112944, 2.472717], [6.959407, 5.896657, 4.127983], [6.958789, 3.569846, 3.55134], [5.209382, 4.350133, 12.906186], [6.952952, 5.90993, 11.83047], [1.742673, 7.454015, 11.252301], [1.726996, 5.104123, 10.418969], [6.954128, 6.696624, 9.607348], [6.955128, 4.332545, 8.857944], [1.734054, 5.894711, 8.0891], [6.956448, 7.454436, 7.287466], [6.957083, 5.116511, 6.516243], [1.738555, 6.660748, 5.771613], [1.741199, 4.358328, 4.956035]]}, "relaxed_by_dft_angstrom": {"symbols": ["Ni", "Ni", "Ni", "Ni", "Ni", "Ni", "Ni", "Ni", "Ni", "Ni", "Ni", "Ni", "Ni", "Ni", "Ni", "Ni", "Ni", "Ni", "Ni", "Ni", "Ni", "Ni", "Ni", "Ni", "Ni", "Ni", "Ni", "Ni", "Ni", "Ni", "Ni", "Ni", "Ni", "Ni", "Ni", "Ni", "Ni", "Ni", "Ni", "Ni", "Ni", "Ni", "Ni", "Ni", "Ni", "Ni", "Ni", "Ni", "Ni", "Ni", "Ni", "Ni", "Ni", "Ni", "Ni", "Ni", "Ni", "Ni", "Fe", "Ni", "Ni", "Ni", "Ni", "Ni", "Ni", "Ni", "Ni", "Ni", "Ni", "Ni", "Ni", "Ni", "Ni", "Ni", "Ni", "Ni", "Ni", "Ni", "Ni", "Ni", "Ni", "Ni", "Ni", "Ni", "Ni", "Ni", "Ni", "Ni"], "cell": [[6.9568, 0.0, 0.0], [0.0, 7.777939, 0.0], [-0.028987, 1.490772, 17.769768]], "positions": [[1.722876, 1.976853, 14.014456], [3.465687, 3.535978, 14.541617], [1.725124, 5.075269, 15.39973], [1.724615, 2.771949, 16.23311], [3.463145, 4.303038, 16.919192], [6.940616, 1.998066, 17.752977], [1.750834, 2.043937, 0.840312], [3.490564, 3.602522, 1.372906], [3.48587, 1.222184, 2.472185], [1.742762, 2.010863, 4.123233], [1.740317, 7.462329, 3.553739], [6.947948, 8.243383, 12.931479], [1.755292, 2.007883, 11.832844], [3.474292, 3.569169, 11.23086], [3.475063, 1.208402, 10.4194], [1.737241, 2.79934, 9.603213], [1.742583, 8.227863, 8.857809], [3.477275, 2.006337, 8.090915], [1.738295, 3.56456, 7.287083], [1.740862, 1.229595, 6.515021], [3.479328, 2.772913, 5.773605], [3.480301, 0.472641, 4.953184], [3.465221, 5.872069, 14.008474], [5.204653, 7.425402, 14.54795], [3.464551, 8.964274, 15.40202], [3.463613, 6.659158, 16.233398], [5.201832, 8.191621, 16.922351], [1.722715, 5.885591, 17.749504], [3.490007, 5.932309, 0.839783], [5.229107, 7.491874, 1.374137], [5.224458, 5.111218, 2.470728], [3.481372, 5.900287, 4.122566], [3.480954, 3.573719, 3.553398], [1.732042, 4.358667, 12.907564], [3.474468, 5.863044, 11.826967], [5.197634, 7.450624, 11.258513], [5.223979, 5.09971, 10.420827], [3.476062, 6.683402, 9.607139], [3.476667, 4.356602, 8.853036], [5.220663, 5.892203, 8.089117], [3.478125, 7.446591, 7.275885], [3.478744, 5.116314, 6.511936], [5.219991, 6.662505, 5.772287], [5.219343, 4.361018, 4.954588], [5.207631, 1.976727, 14.014553], [6.94413, 3.53797, 14.541461], [5.203926, 5.075238, 15.399716], [5.202594, 2.771986, 16.233087], [6.941551, 4.302626, 16.92013], [3.462237, 1.998072, 17.750552], [5.22924, 2.043923, 0.840243], [6.968899, 3.604103, 1.37286], [6.964195, 1.222167, 2.472032], [5.220008, 2.01088, 4.123335], [5.221545, 7.462329, 3.553719], [3.47004, 8.240777, 12.912505], [5.193755, 2.007759, 11.832725], [6.952412, 3.567219, 11.273897], [6.953701, 1.206764, 10.453663], [5.214988, 2.799307, 9.603211], [5.210807, 8.227833, 8.857943], [6.955696, 2.000152, 8.087915], [5.217921, 3.564574, 7.287064], [5.216641, 1.229582, 6.51509], [6.95778, 2.775408, 5.764178], [6.958665, 0.474168, 4.956105], [6.943622, 5.868056, 14.005718], [1.72678, 7.425498, 14.547906], [6.942958, 8.965945, 15.408625], [6.942047, 6.659319, 16.23101], [1.724488, 8.191595, 16.922414], [5.201758, 5.885653, 17.749482], [6.968468, 5.932948, 0.840384], [1.751934, 7.49195, 1.374172], [1.747249, 5.111149, 2.470725], [6.959775, 5.899789, 4.127098], [6.959313, 3.572867, 3.551671], [5.207514, 4.358233, 12.907598], [6.952967, 5.915643, 11.825462], [1.750528, 7.450566, 11.258498], [1.726323, 5.099741, 10.420773], [6.9545, 6.690157, 9.605458], [6.955062, 4.32933, 8.858012], [1.733904, 5.892173, 8.089121], [6.956545, 7.45617, 7.288731], [6.957132, 5.117246, 6.515143], [1.738692, 6.662502, 5.772302], [1.74122, 4.360996, 4.954555]]}}, {"cell": "clean Σ9(221) tilt boundary", "dft_version": "0.2.0", "k_mesh": [5, 5, 2], "energy_eV": -561138.5082560682, "stress_GPa": [[1.4584, -0.0, 0.0], [-0.0, -0.1694, -0.0], [0.0, -0.0, -0.5328]], "total_site_moment_bohr_magnetons": 76.3, "start_made_by": "relaxation in the learned potential PET-OMat", "start_angstrom": {"symbols": ["Ni", "Ni", "Ni", "Ni", "Ni", "Ni", "Ni", "Ni", "Ni", "Ni", "Ni", "Ni", "Ni", "Ni", "Ni", "Ni", "Ni", "Ni", "Ni", "Ni", "Ni", "Ni", "Ni", "Ni", "Ni", "Ni", "Ni", "Ni", "Ni", "Ni", "Ni", "Ni", "Ni", "Ni", "Ni", "Ni", "Ni", "Ni", "Ni", "Ni", "Ni", "Ni", "Ni", "Ni", "Ni", "Ni", "Ni", "Ni", "Ni", "Ni", "Ni", "Ni", "Ni", "Ni", "Ni", "Ni", "Ni", "Ni", "Ni", "Ni", "Ni", "Ni", "Ni", "Ni", "Ni", "Ni", "Ni", "Ni", "Ni", "Ni", "Ni", "Ni", "Ni", "Ni", "Ni", "Ni", "Ni", "Ni", "Ni", "Ni", "Ni", "Ni", "Ni", "Ni", "Ni", "Ni", "Ni", "Ni", "Ni", "Ni", "Ni", "Ni", "Ni", "Ni", "Ni", "Ni"], "cell": [[7.378801, -0.0, -0.0], [0.0, 7.378801, -0.0], [0.0, 0.0, 19.057389]], "positions": [[3.07473, 4.954453, 14.376013], [4.304531, 1.265053, 15.427289], [3.07473, 3.251976, 15.909833], [4.304531, 5.379614, 16.408877], [3.07473, 7.372618, 17.054974], [4.304531, 2.057032, 17.678856], [3.07473, 4.133414, 18.191449], [4.304531, 6.157367, 18.790021], [0.61513, 0.814702, 0.331964], [1.84493, 2.904012, 0.885254], [0.61513, 4.940148, 1.484586], [1.84493, 6.964101, 2.083158], [0.61513, 1.661682, 2.595752], [1.84493, 3.724896, 3.219634], [0.61513, 5.717901, 3.86573], [1.84493, 0.466738, 4.364774], [1.84493, 6.941376, 13.893469], [3.07473, 1.690213, 13.394425], [1.84493, 3.683218, 12.748328], [3.07473, 5.746432, 12.124446], [1.84493, 0.444014, 11.611853], [3.07473, 2.467966, 11.013281], [1.84493, 4.504102, 10.413949], [3.07473, 6.593412, 9.860659], [1.84493, 1.250748, 9.261327], [3.07473, 3.2747, 8.662755], [1.84493, 5.351082, 8.150161], [3.07473, 0.035496, 7.526279], [1.84493, 2.0285, 6.880183], [3.07473, 4.156139, 6.381139], [1.84493, 6.143061, 5.898594], [3.07473, 2.453661, 4.847318], [5.534331, 4.954453, 14.376013], [6.764131, 1.265053, 15.427289], [5.534331, 3.251976, 15.909833], [6.764131, 5.379614, 16.408877], [5.534331, 7.372618, 17.054974], [6.764131, 2.057032, 17.678856], [5.534331, 4.133414, 18.191449], [6.764131, 6.157367, 18.790021], [3.07473, 0.814702, 0.331964], [4.304531, 2.904012, 0.885254], [3.07473, 4.940148, 1.484586], [4.304531, 6.964101, 2.083158], [3.07473, 1.661682, 2.595752], [4.304531, 3.724896, 3.219634], [3.07473, 5.717901, 3.86573], [4.304531, 0.466738, 4.364774], [4.304531, 6.941376, 13.893469], [5.534331, 1.690213, 13.394425], [4.304531, 3.683218, 12.748328], [5.534331, 5.746432, 12.124446], [4.304531, 0.444014, 11.611853], [5.534331, 2.467966, 11.013281], [4.304531, 4.504102, 10.413949], [5.534331, 6.593412, 9.860659], [4.304531, 1.250748, 9.261327], [5.534331, 3.2747, 8.662755], [4.304531, 5.351082, 8.150161], [5.534331, 0.035496, 7.526279], [4.304531, 2.0285, 6.880183], [5.534331, 4.156139, 6.381139], [4.304531, 6.143061, 5.898594], [5.534331, 2.453661, 4.847318], [0.61513, 4.954453, 14.376013], [1.84493, 1.265053, 15.427289], [0.61513, 3.251976, 15.909833], [1.84493, 5.379614, 16.408877], [0.61513, 7.372618, 17.054974], [1.84493, 2.057032, 17.678856], [0.61513, 4.133414, 18.191449], [1.84493, 6.157367, 18.790021], [5.534331, 0.814702, 0.331964], [6.764131, 2.904012, 0.885254], [5.534331, 4.940148, 1.484586], [6.764131, 6.964101, 2.083158], [5.534331, 1.661682, 2.595752], [6.764131, 3.724896, 3.219634], [5.534331, 5.717901, 3.86573], [6.764131, 0.466738, 4.364774], [6.764131, 6.941376, 13.893469], [0.61513, 1.690213, 13.394425], [6.764131, 3.683218, 12.748328], [0.61513, 5.746432, 12.124446], [6.764131, 0.444014, 11.611853], [0.61513, 2.467966, 11.013281], [6.764131, 4.504102, 10.413949], [0.61513, 6.593412, 9.860659], [6.764131, 1.250748, 9.261327], [0.61513, 3.2747, 8.662755], [6.764131, 5.351082, 8.150161], [0.61513, 0.035496, 7.526279], [6.764131, 2.0285, 6.880183], [0.61513, 4.156139, 6.381139], [6.764131, 6.143061, 5.898594], [0.61513, 2.453661, 4.847318]]}, "relaxed_by_dft_angstrom": {"symbols": ["Ni", "Ni", "Ni", "Ni", "Ni", "Ni", "Ni", "Ni", "Ni", "Ni", "Ni", "Ni", "Ni", "Ni", "Ni", "Ni", "Ni", "Ni", "Ni", "Ni", "Ni", "Ni", "Ni", "Ni", "Ni", "Ni", "Ni", "Ni", "Ni", "Ni", "Ni", "Ni", "Ni", "Ni", "Ni", "Ni", "Ni", "Ni", "Ni", "Ni", "Ni", "Ni", "Ni", "Ni", "Ni", "Ni", "Ni", "Ni", "Ni", "Ni", "Ni", "Ni", "Ni", "Ni", "Ni", "Ni", "Ni", "Ni", "Ni", "Ni", "Ni", "Ni", "Ni", "Ni", "Ni", "Ni", "Ni", "Ni", "Ni", "Ni", "Ni", "Ni", "Ni", "Ni", "Ni", "Ni", "Ni", "Ni", "Ni", "Ni", "Ni", "Ni", "Ni", "Ni", "Ni", "Ni", "Ni", "Ni", "Ni", "Ni", "Ni", "Ni", "Ni", "Ni", "Ni", "Ni"], "cell": [[7.378801, 0.0, 0.0], [0.0, 7.378801, 0.0], [0.0, 0.0, 19.057389]], "positions": [[3.07473, 4.957067, 14.374823], [4.304531, 1.267666, 15.428479], [3.07473, 3.258985, 15.918489], [4.304531, 5.375549, 16.419784], [3.07473, 7.376169, 17.06123], [4.304531, 2.056796, 17.678115], [3.07473, 4.130511, 18.196071], [4.304531, 6.160526, 18.795124], [0.61513, 0.817953, 0.330651], [1.84493, 2.90076, 0.886568], [0.61513, 4.936989, 1.479484], [1.84493, 6.967003, 2.078536], [0.61513, 1.661918, 2.596492], [1.84493, 3.721346, 3.213377], [0.61513, 5.721965, 3.854824], [1.84493, 0.459728, 4.356119], [1.84493, 6.948386, 13.884813], [3.07473, 1.686149, 13.383518], [1.84493, 3.686769, 12.742072], [3.07473, 5.746197, 12.125187], [1.84493, 0.441111, 11.607231], [3.07473, 2.471125, 11.008178], [1.84493, 4.507354, 10.415262], [3.07473, 6.590161, 9.859345], [1.84493, 1.247589, 9.266429], [3.07473, 3.277603, 8.667377], [1.84493, 5.351318, 8.149421], [3.07473, 0.031945, 7.532536], [1.84493, 2.032565, 6.891089], [3.07473, 4.149129, 6.389794], [1.84493, 6.140448, 5.899784], [3.07473, 2.451047, 4.846129], [5.534331, 4.957067, 14.374823], [6.764131, 1.267666, 15.428479], [5.534331, 3.258985, 15.918489], [6.764131, 5.375549, 16.419784], [5.534331, 7.376169, 17.06123], [6.764131, 2.056796, 17.678115], [5.534331, 4.130511, 18.196071], [6.764131, 6.160526, 18.795124], [3.07473, 0.817953, 0.330651], [4.304531, 2.90076, 0.886568], [3.07473, 4.936989, 1.479484], [4.304531, 6.967003, 2.078536], [3.07473, 1.661918, 2.596492], [4.304531, 3.721346, 3.213377], [3.07473, 5.721965, 3.854824], [4.304531, 0.459728, 4.356119], [4.304531, 6.948386, 13.884813], [5.534331, 1.686149, 13.383518], [4.304531, 3.686769, 12.742072], [5.534331, 5.746197, 12.125187], [4.304531, 0.441111, 11.607231], [5.534331, 2.471125, 11.008178], [4.304531, 4.507354, 10.415262], [5.534331, 6.590161, 9.859345], [4.304531, 1.247589, 9.266429], [5.534331, 3.277603, 8.667377], [4.304531, 5.351318, 8.149421], [5.534331, 0.031945, 7.532536], [4.304531, 2.032565, 6.891089], [5.534331, 4.149129, 6.389794], [4.304531, 6.140448, 5.899784], [5.534331, 2.451047, 4.846129], [0.61513, 4.957067, 14.374823], [1.84493, 1.267666, 15.428479], [0.61513, 3.258985, 15.918489], [1.84493, 5.375549, 16.419784], [0.61513, 7.376169, 17.06123], [1.84493, 2.056796, 17.678115], [0.61513, 4.130511, 18.196071], [1.84493, 6.160526, 18.795124], [5.534331, 0.817953, 0.330651], [6.764131, 2.90076, 0.886568], [5.534331, 4.936989, 1.479484], [6.764131, 6.967003, 2.078536], [5.534331, 1.661918, 2.596492], [6.764131, 3.721346, 3.213377], [5.534331, 5.721965, 3.854824], [6.764131, 0.459728, 4.356119], [6.764131, 6.948386, 13.884813], [0.61513, 1.686149, 13.383518], [6.764131, 3.686769, 12.742072], [0.61513, 5.746197, 12.125187], [6.764131, 0.441111, 11.607231], [0.61513, 2.471125, 11.008178], [6.764131, 4.507354, 10.415262], [0.61513, 6.590161, 9.859345], [6.764131, 1.247589, 9.266429], [0.61513, 3.277603, 8.667377], [6.764131, 5.351318, 8.149421], [0.61513, 0.031945, 7.532536], [6.764131, 2.032565, 6.891089], [0.61513, 4.149129, 6.389794], [6.764131, 6.140448, 5.899784], [0.61513, 2.451047, 4.846129]]}}, {"cell": "Σ9(221) tilt boundary with one Fe", "site": "in place of one Ni, 0.0 Å from site 6, with like sites only 2.45 Å apart, 12 neighbours at 2.44–2.51 Å and the next at 3.42, +3.1 µB", "energy_from_the_grain_eV": -0.069, "dft_version": "0.2.0", "k_mesh": [5, 5, 2], "energy_eV": -559779.5890352059, "stress_GPa": [[1.2145, -0.0, -0.0], [-0.0, -0.4059, 0.0873], [-0.0, 0.0873, -0.6727]], "total_site_moment_bohr_magnetons": 78.38, "start_made_by": "relaxation in the learned potential PET-OMat", "start_angstrom": {"symbols": ["Ni", "Ni", "Ni", "Ni", "Ni", "Ni", "Ni", "Ni", "Ni", "Ni", "Ni", "Ni", "Ni", "Ni", "Ni", "Ni", "Ni", "Ni", "Ni", "Ni", "Ni", "Ni", "Ni", "Ni", "Ni", "Ni", "Ni", "Ni", "Ni", "Ni", "Ni", "Ni", "Ni", "Ni", "Ni", "Ni", "Ni", "Ni", "Ni", "Ni", "Ni", "Ni", "Ni", "Ni", "Ni", "Ni", "Ni", "Ni", "Ni", "Ni", "Ni", "Ni", "Fe", "Ni", "Ni", "Ni", "Ni", "Ni", "Ni", "Ni", "Ni", "Ni", "Ni", "Ni", "Ni", "Ni", "Ni", "Ni", "Ni", "Ni", "Ni", "Ni", "Ni", "Ni", "Ni", "Ni", "Ni", "Ni", "Ni", "Ni", "Ni", "Ni", "Ni", "Ni", "Ni", "Ni", "Ni", "Ni", "Ni", "Ni", "Ni", "Ni", "Ni", "Ni", "Ni", "Ni"], "cell": [[7.378801, 0.0, 0.0], [0.0, 7.378801, 0.0], [0.0, 0.0, 19.057389]], "positions": [[3.074905, 4.954156, 14.378829], [4.305475, 1.273492, 15.438381], [3.074362, 3.260078, 15.92671], [4.305475, 5.372541, 16.427226], [3.076806, 7.376119, 17.065969], [4.305475, 2.059018, 17.685687], [3.075214, 4.13243, 18.203065], [4.305475, 6.16235, 18.800819], [0.616074, 0.82019, 0.336554], [1.845759, 2.903463, 0.891427], [0.616074, 4.939801, 1.483701], [1.845975, 6.969786, 2.083529], [0.616074, 1.665222, 2.600898], [1.845668, 3.724907, 3.217401], [0.616074, 5.725985, 3.858053], [1.845866, 0.46379, 4.360203], [1.848158, 6.95142, 13.890317], [3.075817, 1.701491, 13.392548], [1.839311, 3.686003, 12.744364], [3.076334, 5.749363, 12.129372], [1.857036, 0.447246, 11.612543], [3.076213, 2.47743, 11.012568], [1.841722, 4.524909, 10.416742], [3.078548, 6.598924, 9.865339], [1.845481, 1.25364, 9.270172], [3.075597, 3.283536, 8.672137], [1.841832, 5.352661, 8.145985], [3.076038, 0.036628, 7.538212], [1.846966, 2.036768, 6.895786], [3.076293, 4.153244, 6.392117], [1.845836, 6.144317, 5.902504], [3.074835, 2.455806, 4.84867], [5.536045, 4.954156, 14.378829], [6.766502, 1.265896, 15.437304], [5.536588, 3.260078, 15.92671], [6.764816, 5.377702, 16.423898], [5.534143, 7.376119, 17.065969], [6.765524, 2.058269, 17.683795], [5.535736, 4.13243, 18.203065], [6.764855, 6.162436, 18.800568], [3.075654, 0.820076, 0.335871], [4.305475, 2.903478, 0.892543], [3.075618, 4.940082, 1.484742], [4.305475, 6.970114, 2.084028], [3.075585, 1.664977, 2.600748], [4.305475, 3.724923, 3.217222], [3.076128, 5.725574, 3.859887], [4.305475, 0.464388, 4.362046], [4.305475, 6.952045, 13.899198], [5.535132, 1.701491, 13.392548], [4.305475, 3.693948, 12.742379], [5.534615, 5.749363, 12.129372], [4.305475, 0.450174, 11.635483], [5.534736, 2.47743, 11.012568], [4.305475, 4.512621, 10.418699], [5.532402, 6.598924, 9.865339], [4.305475, 1.254224, 9.273118], [5.535353, 3.283536, 8.672137], [4.305475, 5.35672, 8.155323], [5.534911, 0.036628, 7.538212], [4.305475, 2.037712, 6.887474], [5.534656, 4.153244, 6.392117], [4.305475, 6.145069, 5.90557], [5.536114, 2.455806, 4.84867], [0.616074, 4.96108, 14.37828], [1.844447, 1.265896, 15.437304], [0.616074, 3.260412, 15.921126], [1.846134, 5.377702, 16.423898], [0.616074, 7.375654, 17.06985], [1.845425, 2.058269, 17.683795], [0.616074, 4.132552, 18.199953], [1.846095, 6.162436, 18.800568], [5.535295, 0.820076, 0.335871], [6.76519, 2.903463, 0.891427], [5.535332, 4.940082, 1.484742], [6.764974, 6.969786, 2.083529], [5.535365, 1.664977, 2.600748], [6.765281, 3.724907, 3.217401], [5.534822, 5.725574, 3.859887], [6.765083, 0.46379, 4.360203], [6.762791, 6.95142, 13.890317], [0.616074, 1.684045, 13.388272], [6.771638, 3.686003, 12.744364], [0.616074, 5.756759, 12.130185], [6.753913, 0.447246, 11.612543], [0.616074, 2.47518, 11.009469], [6.769228, 4.524909, 10.416742], [0.616074, 6.602339, 9.861916], [6.765468, 1.25364, 9.270172], [0.616074, 3.283091, 8.672238], [6.769117, 5.352661, 8.145985], [0.616074, 0.037027, 7.534649], [6.763983, 2.036768, 6.895786], [0.616074, 4.150677, 6.390536], [6.765113, 6.144317, 5.902504], [0.616074, 2.454444, 4.850249]]}, "relaxed_by_dft_angstrom": {"symbols": ["Ni", "Ni", "Ni", "Ni", "Ni", "Ni", "Ni", "Ni", "Ni", "Ni", "Ni", "Ni", "Ni", "Ni", "Ni", "Ni", "Ni", "Ni", "Ni", "Ni", "Ni", "Ni", "Ni", "Ni", "Ni", "Ni", "Ni", "Ni", "Ni", "Ni", "Ni", "Ni", "Ni", "Ni", "Ni", "Ni", "Ni", "Ni", "Ni", "Ni", "Ni", "Ni", "Ni", "Ni", "Ni", "Ni", "Ni", "Ni", "Ni", "Ni", "Ni", "Ni", "Fe", "Ni", "Ni", "Ni", "Ni", "Ni", "Ni", "Ni", "Ni", "Ni", "Ni", "Ni", "Ni", "Ni", "Ni", "Ni", "Ni", "Ni", "Ni", "Ni", "Ni", "Ni", "Ni", "Ni", "Ni", "Ni", "Ni", "Ni", "Ni", "Ni", "Ni", "Ni", "Ni", "Ni", "Ni", "Ni", "Ni", "Ni", "Ni", "Ni", "Ni", "Ni", "Ni", "Ni"], "cell": [[7.378801, 0.0, 0.0], [0.0, 7.378801, 0.0], [0.0, 0.0, 19.057389]], "positions": [[3.074131, 4.948884, 14.377608], [4.305475, 1.270975, 15.438239], [3.074501, 3.254263, 15.923651], [4.305475, 5.369895, 16.423791], [3.076747, 7.373166, 17.067256], [4.305475, 2.057866, 17.685095], [3.075295, 4.131243, 18.201649], [4.305475, 6.159413, 18.800392], [0.616074, 0.818589, 0.336308], [1.845898, 2.902836, 0.890688], [0.616074, 4.938568, 1.484264], [1.846124, 6.968686, 2.083903], [0.616074, 1.664898, 2.599886], [1.845699, 3.723725, 3.218037], [0.616074, 5.724648, 3.857785], [1.845449, 0.464433, 4.358609], [1.849804, 6.948827, 13.890993], [3.070905, 1.712143, 13.403904], [1.834549, 3.68799, 12.742557], [3.072791, 5.746408, 12.128055], [1.853339, 0.451338, 11.614545], [3.074512, 2.484672, 11.011844], [1.839799, 4.527236, 10.417657], [3.076552, 6.600223, 9.862095], [1.84517, 1.256599, 9.27046], [3.075618, 3.287664, 8.670112], [1.841029, 5.351666, 8.145313], [3.076118, 0.036798, 7.538635], [1.847851, 2.037723, 6.896099], [3.075832, 4.156203, 6.386379], [1.844965, 6.147186, 5.902035], [3.075329, 2.453761, 4.848506], [5.536818, 4.948884, 14.377608], [6.767829, 1.260038, 15.439083], [5.536449, 3.254263, 15.923651], [6.764646, 5.375131, 16.423256], [5.534202, 7.373166, 17.067256], [6.765853, 2.056436, 17.683023], [5.535654, 4.131243, 18.201649], [6.764617, 6.159815, 18.801159], [3.075837, 0.81822, 0.335138], [4.305475, 2.902715, 0.891665], [3.075416, 4.938655, 1.485729], [4.305475, 6.968345, 2.083875], [3.075653, 1.664242, 2.599731], [4.305475, 3.723894, 3.21775], [3.075875, 5.724318, 3.861495], [4.305475, 0.463242, 4.359688], [4.305475, 6.943819, 13.912139], [5.540044, 1.712143, 13.403904], [4.305475, 3.695778, 12.737895], [5.538158, 5.746408, 12.128055], [4.305475, 0.457558, 11.645923], [5.536438, 2.484672, 11.011844], [4.305475, 4.514938, 10.417135], [5.534397, 6.600223, 9.862095], [4.305475, 1.256347, 9.267465], [5.535331, 3.287664, 8.670112], [4.305475, 5.357026, 8.155016], [5.534831, 0.036798, 7.538635], [4.305475, 2.041065, 6.886644], [5.535118, 4.156203, 6.386379], [4.305475, 6.147703, 5.905845], [5.53562, 2.453761, 4.848506], [0.616074, 4.963103, 14.378661], [1.84312, 1.260038, 15.439083], [0.616074, 3.257633, 15.916953], [1.846304, 5.375131, 16.423256], [0.616074, 7.372531, 17.0728], [1.845097, 2.056436, 17.683023], [0.616074, 4.130825, 18.198187], [1.846332, 6.159815, 18.801159], [5.535112, 0.81822, 0.335138], [6.765052, 2.902836, 0.890688], [5.535534, 4.938655, 1.485729], [6.764825, 6.968686, 2.083903], [5.535297, 1.664242, 2.599731], [6.765251, 3.723725, 3.218037], [5.535074, 5.724318, 3.861495], [6.7655, 0.464433, 4.358609], [6.761145, 6.948827, 13.890993], [0.616074, 1.691919, 13.392519], [6.7764, 3.68799, 12.742557], [0.616074, 5.760117, 12.131083], [6.757611, 0.451338, 11.614545], [0.616074, 2.475794, 11.008302], [6.77115, 4.527236, 10.417657], [0.616074, 6.604618, 9.862777], [6.765779, 1.256599, 9.27046], [0.616074, 3.284564, 8.671817], [6.769921, 5.351666, 8.145313], [0.616074, 0.036788, 7.536692], [6.763099, 2.037723, 6.896099], [0.616074, 4.153035, 6.391424], [6.765985, 6.147186, 5.902035], [0.616074, 2.454263, 4.851342]]}}, {"cell": "Σ9(221) tilt boundary with one Fe", "site": "in place of one Ni, 0.1 Å from site 2, with like sites only 2.46 Å apart, 11 neighbours at 2.28–2.84 Å and the next at 3.30, +3.1 µB", "energy_from_the_grain_eV": -0.046, "dft_version": "0.2.0", "k_mesh": [5, 5, 2], "energy_eV": -559779.5664387828, "stress_GPa": [[1.2545, -0.0, -0.0], [-0.0, -0.4292, 0.0507], [-0.0, 0.0507, -0.6777]], "total_site_moment_bohr_magnetons": 78.4, "start_made_by": "relaxation in the learned potential PET-OMat", "start_angstrom": {"symbols": ["Ni", "Ni", "Ni", "Ni", "Ni", "Ni", "Ni", "Ni", "Ni", "Ni", "Ni", "Ni", "Ni", "Ni", "Ni", "Ni", "Ni", "Ni", "Ni", "Ni", "Ni", "Ni", "Ni", "Ni", "Ni", "Ni", "Ni", "Ni", "Ni", "Ni", "Ni", "Ni", "Ni", "Ni", "Ni", "Ni", "Ni", "Ni", "Ni", "Ni", "Ni", "Ni", "Ni", "Ni", "Ni", "Ni", "Ni", "Ni", "Ni", "Ni", "Ni", "Ni", "Ni", "Ni", "Ni", "Ni", "Ni", "Ni", "Ni", "Ni", "Ni", "Ni", "Ni", "Ni", "Ni", "Ni", "Fe", "Ni", "Ni", "Ni", "Ni", "Ni", "Ni", "Ni", "Ni", "Ni", "Ni", "Ni", "Ni", "Ni", "Ni", "Ni", "Ni", "Ni", "Ni", "Ni", "Ni", "Ni", "Ni", "Ni", "Ni", "Ni", "Ni", "Ni", "Ni", "Ni"], "cell": [[7.378801, 0.0, 0.0], [0.0, 7.378801, 0.0], [0.0, 0.0, 19.057389]], "positions": [[3.073623, 4.964011, 14.380876], [4.305475, 1.26766, 15.44407], [3.067542, 3.261482, 15.925839], [4.305475, 5.381259, 16.426166], [3.081805, 7.384772, 17.09034], [4.305475, 2.064109, 17.689832], [3.077055, 4.133495, 18.201324], [4.305475, 6.157854, 18.81106], [0.616074, 0.821005, 0.333824], [1.84389, 2.906268, 0.885343], [0.616074, 4.939676, 1.492035], [1.844834, 6.969463, 2.086341], [0.616074, 1.666566, 2.598514], [1.845743, 3.723035, 3.219622], [0.616074, 5.723516, 3.863117], [1.845363, 0.464005, 4.361355], [1.847664, 6.957408, 13.860075], [3.077826, 1.695513, 13.394371], [1.843367, 3.69203, 12.754203], [3.076996, 5.749424, 12.126448], [1.846138, 0.450158, 11.605371], [3.075556, 2.478705, 11.015273], [1.846541, 4.511325, 10.418858], [3.076159, 6.596017, 9.863014], [1.845949, 1.255438, 9.270856], [3.075949, 3.283189, 8.671688], [1.846174, 5.356441, 8.15305], [3.075669, 0.038233, 7.537581], [1.845643, 2.038524, 6.896702], [3.075925, 4.154304, 6.394183], [1.845662, 6.145887, 5.905757], [3.07543, 2.454391, 4.853572], [5.537326, 4.964011, 14.380876], [6.751494, 1.236796, 15.437436], [5.543407, 3.261482, 15.925839], [6.761746, 5.383805, 16.4255], [5.529145, 7.384772, 17.09034], [6.770417, 2.064776, 17.676266], [5.533894, 4.133495, 18.201324], [6.76666, 6.156751, 18.8048], [3.077515, 0.81793, 0.346908], [4.305475, 2.904193, 0.89542], [3.074422, 4.937681, 1.489053], [4.305475, 6.96776, 2.09206], [3.074877, 1.666756, 2.603858], [4.305475, 3.724126, 3.222203], [3.075621, 5.724819, 3.862975], [4.305475, 0.464528, 4.364589], [4.305475, 6.952579, 13.89254], [5.533123, 1.695513, 13.394371], [4.305475, 3.693882, 12.747897], [5.533953, 5.749424, 12.126448], [4.305475, 0.447748, 11.615396], [5.535394, 2.478705, 11.015273], [4.305475, 4.51206, 10.4187], [5.53479, 6.596017, 9.863014], [4.305475, 1.254163, 9.273624], [5.535, 3.283189, 8.671688], [4.305475, 5.357042, 8.154344], [5.53528, 0.038233, 7.537581], [4.305475, 2.037855, 6.897664], [5.535024, 4.154304, 6.394183], [4.305475, 6.145564, 5.906758], [5.53552, 2.454391, 4.853572], [0.616074, 4.990791, 14.376282], [1.859455, 1.236796, 15.437436], [0.616074, 3.234336, 15.839183], [1.849204, 5.383805, 16.4255], [0.616074, 7.375253, 17.074954], [1.840533, 2.064776, 17.676266], [0.616074, 4.128469, 18.168702], [1.84429, 6.156751, 18.8048], [5.533435, 0.81793, 0.346908], [6.767059, 2.906268, 0.885343], [5.536527, 4.937681, 1.489053], [6.766115, 6.969463, 2.086341], [5.536072, 1.666756, 2.603858], [6.765207, 3.723035, 3.219622], [5.535329, 5.724819, 3.862975], [6.765586, 0.464005, 4.361355], [6.763285, 6.957408, 13.860075], [0.616074, 1.690089, 13.398699], [6.767582, 3.69203, 12.754203], [0.616074, 5.749964, 12.115143], [6.764811, 0.450158, 11.605371], [0.616074, 2.478717, 11.016819], [6.764409, 4.511325, 10.418858], [0.616074, 6.59722, 9.857559], [6.765, 1.255438, 9.270856], [0.616074, 3.2839, 8.672102], [6.764775, 5.356441, 8.15305], [0.616074, 0.03856, 7.536278], [6.765306, 2.038524, 6.896702], [0.616074, 4.153679, 6.393221], [6.765287, 6.145887, 5.905757], [0.616074, 2.453751, 4.851338]]}, "relaxed_by_dft_angstrom": {"symbols": ["Ni", "Ni", "Ni", "Ni", "Ni", "Ni", "Ni", "Ni", "Ni", "Ni", "Ni", "Ni", "Ni", "Ni", "Ni", "Ni", "Ni", "Ni", "Ni", "Ni", "Ni", "Ni", "Ni", "Ni", "Ni", "Ni", "Ni", "Ni", "Ni", "Ni", "Ni", "Ni", "Ni", "Ni", "Ni", "Ni", "Ni", "Ni", "Ni", "Ni", "Ni", "Ni", "Ni", "Ni", "Ni", "Ni", "Ni", "Ni", "Ni", "Ni", "Ni", "Ni", "Ni", "Ni", "Ni", "Ni", "Ni", "Ni", "Ni", "Ni", "Ni", "Ni", "Ni", "Ni", "Ni", "Ni", "Fe", "Ni", "Ni", "Ni", "Ni", "Ni", "Ni", "Ni", "Ni", "Ni", "Ni", "Ni", "Ni", "Ni", "Ni", "Ni", "Ni", "Ni", "Ni", "Ni", "Ni", "Ni", "Ni", "Ni", "Ni", "Ni", "Ni", "Ni", "Ni", "Ni"], "cell": [[7.378801, 0.0, 0.0], [0.0, 7.378801, 0.0], [0.0, 0.0, 19.057389]], "positions": [[3.069302, 4.963541, 14.386527], [4.305475, 1.259662, 15.446023], [3.07697, 3.256207, 15.930562], [4.305475, 5.375785, 16.429308], [3.084165, 7.383366, 17.092093], [4.305475, 2.060489, 17.691293], [3.0766, 4.132201, 18.203222], [4.305475, 6.155894, 18.811025], [0.616074, 0.820202, 0.333539], [1.84306, 2.905572, 0.886068], [0.616074, 4.940865, 1.493616], [1.844282, 6.969708, 2.087441], [0.616074, 1.665308, 2.598291], [1.84584, 3.722549, 3.220481], [0.616074, 5.722032, 3.862308], [1.845241, 0.465189, 4.362726], [1.849823, 6.962458, 13.85189], [3.080207, 1.696998, 13.395054], [1.840106, 3.693122, 12.759649], [3.076856, 5.749594, 12.126306], [1.847014, 0.452358, 11.604188], [3.075529, 2.480129, 11.018099], [1.846662, 4.511134, 10.420225], [3.076288, 6.597063, 9.86291], [1.845936, 1.256908, 9.270214], [3.075848, 3.283202, 8.671838], [1.846656, 5.355912, 8.153201], [3.075715, 0.038474, 7.539135], [1.845871, 2.03959, 6.895867], [3.075899, 4.155361, 6.393823], [1.845895, 6.14662, 5.90551], [3.075743, 2.454396, 4.853945], [5.541648, 4.963541, 14.386527], [6.746247, 1.225053, 15.439064], [5.533979, 3.256207, 15.930562], [6.760622, 5.384893, 16.427912], [5.526785, 7.383366, 17.092093], [6.772391, 2.064034, 17.67923], [5.534349, 4.132201, 18.203222], [6.766313, 6.156657, 18.804326], [3.077914, 0.815138, 0.346814], [4.305475, 2.90309, 0.895478], [3.073423, 4.937429, 1.490323], [4.305475, 6.968173, 2.09141], [3.074638, 1.66672, 2.603266], [4.305475, 3.723839, 3.222559], [3.07603, 5.724928, 3.863179], [4.305475, 0.465391, 4.363969], [4.305475, 6.947866, 13.891463], [5.530743, 1.696998, 13.395054], [4.305475, 3.698139, 12.750316], [5.534093, 5.749594, 12.126306], [4.305475, 0.448943, 11.617001], [5.535421, 2.480129, 11.018099], [4.305475, 4.512063, 10.418915], [5.534661, 6.597063, 9.86291], [4.305475, 1.255563, 9.274639], [5.535101, 3.283202, 8.671838], [4.305475, 5.356711, 8.154785], [5.535234, 0.038474, 7.539135], [4.305475, 2.038244, 6.897831], [5.535051, 4.155361, 6.393823], [4.305475, 6.147161, 5.906888], [5.535206, 2.454396, 4.853945], [0.616074, 5.016887, 14.369366], [1.864702, 1.225053, 15.439064], [0.616074, 3.231834, 15.78954], [1.850327, 5.384893, 16.427912], [0.616074, 7.374592, 17.07399], [1.838559, 2.064034, 17.67923], [0.616074, 4.130332, 18.167551], [1.844637, 6.156657, 18.804326], [5.533036, 0.815138, 0.346814], [6.767889, 2.905572, 0.886068], [5.537526, 4.937429, 1.490323], [6.766667, 6.969708, 2.087441], [5.536311, 1.66672, 2.603266], [6.76511, 3.722549, 3.220481], [5.53492, 5.724928, 3.863179], [6.765708, 0.465189, 4.362726], [6.761127, 6.962458, 13.85189], [0.616074, 1.688247, 13.403955], [6.770843, 3.693122, 12.759649], [0.616074, 5.753492, 12.106537], [6.763936, 0.452358, 11.604188], [0.616074, 2.478586, 11.018945], [6.764287, 4.511134, 10.420225], [0.616074, 6.598755, 9.854127], [6.765014, 1.256908, 9.270214], [0.616074, 3.283926, 8.672139], [6.764293, 5.355912, 8.153201], [0.616074, 0.039005, 7.535883], [6.765079, 2.03959, 6.895867], [0.616074, 4.154864, 6.393445], [6.765055, 6.14662, 5.90551], [0.616074, 2.454589, 4.851459]]}}, {"cell": "Σ9(221) tilt boundary with one Fe", "site": "in place of one Ni, 0.1 Å from site 4, with like sites only 2.46 Å apart, 11 neighbours at 2.41–2.52 Å and the next at 3.36, +3.1 µB", "energy_from_the_grain_eV": -0.015, "dft_version": "0.2.0", "k_mesh": [5, 5, 2], "energy_eV": -559779.5356835366, "stress_GPa": [[1.1305, -0.0, -0.0], [-0.0, -0.5515, 0.057], [-0.0, 0.057, -0.5464]], "total_site_moment_bohr_magnetons": 78.35, "start_made_by": "relaxation in the learned potential PET-OMat", "start_angstrom": {"symbols": ["Ni", "Ni", "Ni", "Ni", "Ni", "Ni", "Ni", "Ni", "Ni", "Ni", "Ni", "Ni", "Ni", "Ni", "Ni", "Ni", "Ni", "Ni", "Ni", "Ni", "Ni", "Ni", "Ni", "Ni", "Ni", "Ni", "Ni", "Ni", "Ni", "Ni", "Ni", "Ni", "Ni", "Ni", "Ni", "Ni", "Ni", "Ni", "Ni", "Ni", "Ni", "Ni", "Ni", "Ni", "Ni", "Ni", "Ni", "Ni", "Ni", "Ni", "Ni", "Ni", "Ni", "Ni", "Ni", "Ni", "Ni", "Ni", "Ni", "Fe", "Ni", "Ni", "Ni", "Ni", "Ni", "Ni", "Ni", "Ni", "Ni", "Ni", "Ni", "Ni", "Ni", "Ni", "Ni", "Ni", "Ni", "Ni", "Ni", "Ni", "Ni", "Ni", "Ni", "Ni", "Ni", "Ni", "Ni", "Ni", "Ni", "Ni", "Ni", "Ni", "Ni", "Ni", "Ni", "Ni"], "cell": [[7.378801, 0.0, 0.0], [0.0, 7.378801, 0.0], [0.0, 0.0, 19.057389]], "positions": [[3.076134, 4.957461, 14.379712], [4.306365, 1.278671, 15.431742], [3.07551, 3.266974, 15.927576], [4.305253, 5.385624, 16.424701], [3.076154, 7.387017, 17.064545], [4.30557, 2.066672, 17.684306], [3.07562, 4.140756, 18.202243], [4.305505, 6.172714, 18.798932], [0.615737, 0.830108, 0.335556], [1.845874, 2.910457, 0.893608], [0.616042, 4.949025, 1.481074], [1.845874, 6.983832, 2.076859], [0.614619, 1.672315, 2.606034], [1.845874, 3.733243, 3.217679], [0.620708, 5.740564, 3.842049], [1.845874, 0.472541, 4.366168], [1.845874, 6.949133, 13.894778], [3.075835, 1.683555, 13.386493], [1.845874, 3.687152, 12.750413], [3.076679, 5.746931, 12.13207], [1.845874, 0.438824, 11.612245], [3.072509, 2.471621, 11.01845], [1.845874, 4.507413, 10.42294], [3.075081, 6.587977, 9.864193], [1.845874, 1.236618, 9.267993], [3.070792, 3.266082, 8.678214], [1.845874, 5.352471, 8.158188], [3.084235, 0.022208, 7.529638], [1.845874, 2.018206, 6.8937], [3.064447, 4.149402, 6.409197], [1.845874, 6.137646, 5.896913], [3.075644, 2.466149, 4.853297], [5.535275, 4.957161, 14.381399], [6.764185, 1.278671, 15.431742], [5.535275, 3.268374, 15.929333], [6.765297, 5.385624, 16.424701], [5.535275, 7.386696, 17.064932], [6.764979, 2.066672, 17.684306], [5.535275, 4.141025, 18.202887], [6.765044, 6.172714, 18.798932], [3.076012, 0.830108, 0.335556], [4.305914, 2.91075, 0.894154], [3.075707, 4.949025, 1.481074], [4.305391, 6.982258, 2.08352], [3.07713, 1.672315, 2.606034], [4.305623, 3.733988, 3.21887], [3.071041, 5.740564, 3.842049], [4.30512, 0.467966, 4.380095], [4.305162, 6.950517, 13.893986], [5.535275, 1.681902, 13.382922], [4.306304, 3.685014, 12.748107], [5.535275, 5.743756, 12.139396], [4.306582, 0.437777, 11.607959], [5.535275, 2.468692, 11.010243], [4.305594, 4.507544, 10.421342], [5.535275, 6.589832, 9.852544], [4.30666, 1.239999, 9.266206], [5.535275, 3.274658, 8.677536], [4.305563, 5.349146, 8.155807], [5.535275, 0.034347, 7.500043], [4.303465, 2.036282, 6.898538], [5.535275, 4.137838, 6.408841], [4.30735, 6.107959, 5.89112], [5.535275, 2.460397, 4.850919], [0.615614, 4.957461, 14.379712], [1.845874, 1.277175, 15.432237], [0.616239, 3.266974, 15.927576], [1.845874, 5.386451, 16.422655], [0.615595, 7.387017, 17.064545], [1.845874, 2.066496, 17.683943], [0.616129, 4.140756, 18.202243], [1.845874, 6.17238, 18.796825], [5.535275, 0.829527, 0.336681], [6.764635, 2.91075, 0.894154], [5.535275, 4.949246, 1.481598], [6.765159, 6.982258, 2.08352], [5.535275, 1.670454, 2.607418], [6.764926, 3.733988, 3.21887], [5.535275, 5.737529, 3.844472], [6.765429, 0.467966, 4.380095], [6.765388, 6.950517, 13.893986], [0.615913, 1.683555, 13.386493], [6.764245, 3.685014, 12.748107], [0.61507, 5.746931, 12.13207], [6.763968, 0.437777, 11.607959], [0.61924, 2.471621, 11.01845], [6.764955, 4.507544, 10.421342], [0.616668, 6.587977, 9.864193], [6.76389, 1.239999, 9.266206], [0.620957, 3.266082, 8.678214], [6.764986, 5.349146, 8.155807], [0.607513, 0.022208, 7.529638], [6.767084, 2.036282, 6.898538], [0.627301, 4.149402, 6.409197], [6.7632, 6.107959, 5.89112], [0.616105, 2.466149, 4.853297]]}, "relaxed_by_dft_angstrom": {"symbols": ["Ni", "Ni", "Ni", "Ni", "Ni", "Ni", "Ni", "Ni", "Ni", "Ni", "Ni", "Ni", "Ni", "Ni", "Ni", "Ni", "Ni", "Ni", "Ni", "Ni", "Ni", "Ni", "Ni", "Ni", "Ni", "Ni", "Ni", "Ni", "Ni", "Ni", "Ni", "Ni", "Ni", "Ni", "Ni", "Ni", "Ni", "Ni", "Ni", "Ni", "Ni", "Ni", "Ni", "Ni", "Ni", "Ni", "Ni", "Ni", "Ni", "Ni", "Ni", "Ni", "Ni", "Ni", "Ni", "Ni", "Ni", "Ni", "Ni", "Fe", "Ni", "Ni", "Ni", "Ni", "Ni", "Ni", "Ni", "Ni", "Ni", "Ni", "Ni", "Ni", "Ni", "Ni", "Ni", "Ni", "Ni", "Ni", "Ni", "Ni", "Ni", "Ni", "Ni", "Ni", "Ni", "Ni", "Ni", "Ni", "Ni", "Ni", "Ni", "Ni", "Ni", "Ni", "Ni", "Ni"], "cell": [[7.378801, 0.0, 0.0], [0.0, 7.378801, 0.0], [0.0, 0.0, 19.057389]], "positions": [[3.075286, 4.959974, 14.38018], [4.30633, 1.276923, 15.431932], [3.075752, 3.265738, 15.925483], [4.305693, 5.383926, 16.425876], [3.076176, 7.386298, 17.065407], [4.305327, 2.066354, 17.684502], [3.07556, 4.139622, 18.20282], [4.305512, 6.171393, 18.799199], [0.615673, 0.82888, 0.336372], [1.845874, 2.909829, 0.89474], [0.616017, 4.948517, 1.48242], [1.845874, 6.982638, 2.077552], [0.615353, 1.669397, 2.608158], [1.845874, 3.731255, 3.216945], [0.621915, 5.738663, 3.840303], [1.845874, 0.470043, 4.370443], [1.845874, 6.950153, 13.89284], [3.075258, 1.683207, 13.386464], [1.845874, 3.688025, 12.750948], [3.077882, 5.746902, 12.131281], [1.845874, 0.438633, 11.609783], [3.070856, 2.472233, 11.020832], [1.845874, 4.507221, 10.42158], [3.074907, 6.587145, 9.863557], [1.845874, 1.236387, 9.265742], [3.069638, 3.265643, 8.678642], [1.845874, 5.355732, 8.158841], [3.081569, 0.02795, 7.523687], [1.845874, 2.025198, 6.895615], [3.062572, 4.153169, 6.407757], [1.845874, 6.131239, 5.897141], [3.074062, 2.464828, 4.854158], [5.535275, 4.958164, 14.38232], [6.76422, 1.276923, 15.431932], [5.535275, 3.266765, 15.928054], [6.764856, 5.383926, 16.425876], [5.535275, 7.386335, 17.066246], [6.765223, 2.066354, 17.684502], [5.535275, 4.139745, 18.203198], [6.765037, 6.171393, 18.799199], [3.076076, 0.82888, 0.336372], [4.305428, 2.90979, 0.895074], [3.075732, 4.948517, 1.48242], [4.306017, 6.980011, 2.084549], [3.076396, 1.669397, 2.608158], [4.305732, 3.731712, 3.220207], [3.069833, 5.738663, 3.840303], [4.306796, 0.469065, 4.378718], [4.305353, 6.950588, 13.892626], [5.535275, 1.682293, 13.383573], [4.306502, 3.685743, 12.750997], [5.535275, 5.742788, 12.140758], [4.306599, 0.439507, 11.60836], [5.535275, 2.468979, 11.012026], [4.305599, 4.504346, 10.420834], [5.535275, 6.587473, 9.858253], [4.305245, 1.240226, 9.269822], [5.535275, 3.276148, 8.677453], [4.304873, 5.349237, 8.157307], [5.535275, 0.046619, 7.480676], [4.299346, 2.050045, 6.90028], [5.535275, 4.14223, 6.402663], [4.305603, 6.1057, 5.886778], [5.535275, 2.457808, 4.852546], [0.616463, 4.959974, 14.38018], [1.845874, 1.276059, 15.432771], [0.615997, 3.265738, 15.925483], [1.845874, 5.384154, 16.423429], [0.615572, 7.386298, 17.065407], [1.845874, 2.06619, 17.684535], [0.616188, 4.139622, 18.20282], [1.845874, 6.170976, 18.796474], [5.535275, 0.828409, 0.336545], [6.765122, 2.90979, 0.895074], [5.535275, 4.947073, 1.4824], [6.764533, 6.980011, 2.084549], [5.535275, 1.669905, 2.606252], [6.764818, 3.731712, 3.220207], [5.535275, 5.73359, 3.84626], [6.763754, 0.469065, 4.378718], [6.765197, 6.950588, 13.892626], [0.61649, 1.683207, 13.386464], [6.764048, 3.685743, 12.750997], [0.613867, 5.746902, 12.131281], [6.76395, 0.439507, 11.60836], [0.620893, 2.472233, 11.020832], [6.76495, 4.504346, 10.420834], [0.616841, 6.587145, 9.863557], [6.765304, 1.240226, 9.269822], [0.622111, 3.265643, 8.678642], [6.765677, 5.349237, 8.157307], [0.61018, 0.02795, 7.523687], [6.771204, 2.050045, 6.90028], [0.629177, 4.153169, 6.407757], [6.764946, 6.1057, 5.886778], [0.617687, 2.464828, 4.854158]]}}, {"cell": "clean Σ5(100) twist boundary", "dft_version": "0.2.0", "k_mesh": [4, 4, 2], "energy_eV": -584519.1276178955, "stress_GPa": [[1.8382, 0.0, -0.0], [0.0, 1.8382, -0.0], [-0.0, -0.0, 0.2944]], "total_site_moment_bohr_magnetons": 81.76, "start_made_by": "relaxation in the learned potential PET-OMat", "start_angstrom": {"symbols": ["Ni", "Ni", "Ni", "Ni", "Ni", "Ni", "Ni", "Ni", "Ni", "Ni", "Ni", "Ni", "Ni", "Ni", "Ni", "Ni", "Ni", "Ni", "Ni", "Ni", "Ni", "Ni", "Ni", "Ni", "Ni", "Ni", "Ni", "Ni", "Ni", "Ni", "Ni", "Ni", "Ni", "Ni", "Ni", "Ni", "Ni", "Ni", "Ni", "Ni", "Ni", "Ni", "Ni", "Ni", "Ni", "Ni", "Ni", "Ni", "Ni", "Ni", "Ni", "Ni", "Ni", "Ni", "Ni", "Ni", "Ni", "Ni", "Ni", "Ni", "Ni", "Ni", "Ni", "Ni", "Ni", "Ni", "Ni", "Ni", "Ni", "Ni", "Ni", "Ni", "Ni", "Ni", "Ni", "Ni", "Ni", "Ni", "Ni", "Ni", "Ni", "Ni", "Ni", "Ni", "Ni", "Ni", "Ni", "Ni", "Ni", "Ni", "Ni", "Ni", "Ni", "Ni", "Ni", "Ni", "Ni", "Ni", "Ni", "Ni"], "cell": [[7.378801, -2.4596, 0.0], [2.4596, 7.378801, 0.0], [0.0, 0.0, 17.910358]], "positions": [[7.440753, 2.481685, 14.490384], [2.401467, 2.464454, 14.490384], [2.470125, 4.872627, 14.490384], [4.92111, 2.47307, 14.270208], [7.372094, 0.073512, 14.490384], [8.627154, 3.716359, 16.165516], [3.704799, 3.686226, 16.165516], [6.13742, 1.259913, 16.165516], [1.215066, 1.22978, 16.165516], [8.61051, 1.243269, 16.227133], [7.38071, -2.446131, 0.010575], [7.368825, 0.003515, 0.010575], [7.370756, 2.484954, 0.010575], [2.471463, 2.461185, 0.010575], [2.473394, 4.942624, 0.010575], [1.215066, 1.22978, 1.765991], [8.61051, 1.243269, 1.704374], [8.627154, 3.716359, 1.765991], [3.704799, 3.686226, 1.765991], [6.13742, 1.259913, 1.765991], [2.401467, 2.464454, 3.441123], [2.470125, 4.872627, 3.441123], [7.38071, -2.446131, 3.661299], [7.372094, 0.073512, 3.441123], [7.440753, 2.481685, 3.441123], [2.750388, 5.713415, 12.396301], [7.091832, -0.767276, 12.396301], [6.599965, 2.761948, 12.396301], [8.61051, 1.243269, 12.616478], [3.242254, 2.184191, 12.396301], [6.909568, 1.00253, 10.72117], [1.472448, 2.001927, 10.72117], [8.369771, 2.944212, 10.72117], [2.932652, 3.943609, 10.72117], [7.38071, -2.446131, 10.659552], [8.61051, 1.243269, 8.965753], [3.184296, 2.223574, 8.965753], [2.711005, 5.655456, 8.965753], [7.131214, -0.709317, 8.965753], [6.657924, 2.722565, 8.965753], [2.932652, 3.943609, 7.210337], [4.92111, 2.47307, 7.271954], [6.909568, 1.00253, 7.210337], [1.472448, 2.001927, 7.210337], [8.369771, 2.944212, 7.210337], [7.091832, -0.767276, 5.535205], [6.599965, 2.761948, 5.535205], [8.61051, 1.243269, 5.315029], [3.242254, 2.184191, 5.535205], [2.750388, 5.713415, 5.535205], [2.521552, 0.022085, 14.490384], [7.320667, 4.924054, 14.490384], [4.929725, -0.046574, 14.490384], [7.38071, -2.446131, 14.270208], [4.912494, 4.992713, 14.490384], [3.707953, 1.256759, 16.165516], [6.164399, -1.232974, 16.165516], [3.67782, 6.179113, 16.165516], [6.134266, 3.68938, 16.165516], [3.69131, -1.216331, 16.227133], [4.92111, 2.47307, 0.010575], [4.909225, 4.922716, 0.010575], [2.451556, 0.025354, 0.010575], [7.390664, 4.920785, 0.010575], [4.932995, 0.023423, 0.010575], [6.134266, 3.68938, 1.765991], [3.69131, -1.216331, 1.704374], [3.707953, 1.256759, 1.765991], [6.164399, -1.232974, 1.765991], [3.67782, 6.179113, 1.765991], [7.320667, 4.924054, 3.441123], [4.929725, -0.046574, 3.441123], [4.92111, 2.47307, 3.661299], [4.912494, 4.992713, 3.441123], [2.521552, 0.022085, 3.441123], [5.209988, 0.794214, 12.396301], [4.632232, 4.151925, 12.396301], [1.680764, 0.302347, 12.396301], [3.69131, -1.216331, 12.616478], [8.161455, 4.643792, 12.396301], [4.449968, 5.921731, 10.72117], [6.391649, 4.461528, 10.72117], [3.450571, 0.484611, 10.72117], [5.392252, -0.975592, 10.72117], [4.92111, 2.47307, 10.659552], [3.69131, -1.216331, 8.965753], [8.103496, 4.683174, 8.965753], [5.170605, 0.736255, 8.965753], [4.671614, 4.209884, 8.965753], [1.738723, 0.262965, 8.965753], [5.392252, -0.975592, 7.210337], [7.38071, -2.446131, 7.271954], [4.449968, 5.921731, 7.210337], [6.391649, 4.461528, 7.210337], [3.450571, 0.484611, 7.210337], [4.632232, 4.151925, 5.535205], [1.680764, 0.302347, 5.535205], [3.69131, -1.216331, 5.315029], [8.161455, 4.643792, 5.535205], [5.209988, 0.794214, 5.535205]]}, "relaxed_by_dft_angstrom": {"symbols": ["Ni", "Ni", "Ni", "Ni", "Ni", "Ni", "Ni", "Ni", "Ni", "Ni", "Ni", "Ni", "Ni", "Ni", "Ni", "Ni", "Ni", "Ni", "Ni", "Ni", "Ni", "Ni", "Ni", "Ni", "Ni", "Ni", "Ni", "Ni", "Ni", "Ni", "Ni", "Ni", "Ni", "Ni", "Ni", "Ni", "Ni", "Ni", "Ni", "Ni", "Ni", "Ni", "Ni", "Ni", "Ni", "Ni", "Ni", "Ni", "Ni", "Ni", "Ni", "Ni", "Ni", "Ni", "Ni", "Ni", "Ni", "Ni", "Ni", "Ni", "Ni", "Ni", "Ni", "Ni", "Ni", "Ni", "Ni", "Ni", "Ni", "Ni", "Ni", "Ni", "Ni", "Ni", "Ni", "Ni", "Ni", "Ni", "Ni", "Ni", "Ni", "Ni", "Ni", "Ni", "Ni", "Ni", "Ni", "Ni", "Ni", "Ni", "Ni", "Ni", "Ni", "Ni", "Ni", "Ni", "Ni", "Ni", "Ni", "Ni"], "cell": [[7.378801, -2.4596, 0.0], [2.4596, 7.378801, 0.0], [0.0, 0.0, 17.910358]], "positions": [[7.438631, 2.476388, 14.48722], [2.403589, 2.469751, 14.48722], [2.464828, 4.874749, 14.48722], [4.92111, 2.47307, 14.270593], [7.377391, 0.07139, 14.48722], [8.626785, 3.713868, 16.164908], [3.702307, 3.686595, 16.164908], [6.139912, 1.259544, 16.164908], [1.215434, 1.232271, 16.164908], [8.61051, 1.24327, 16.226609], [7.38071, -2.446131, 0.010574], [7.368129, 0.004478, 0.010574], [7.371718, 2.485651, 0.010574], [2.470501, 2.460488, 0.010574], [2.474091, 4.941661, 0.010574], [1.215434, 1.232271, 1.766598], [8.61051, 1.24327, 1.704898], [8.626785, 3.713868, 1.766598], [3.702307, 3.686595, 1.766598], [6.139912, 1.259544, 1.766598], [2.403589, 2.469751, 3.444287], [2.464828, 4.874749, 3.444287], [7.38071, -2.446131, 3.660914], [7.377391, 0.07139, 3.444287], [7.438631, 2.476388, 3.444287], [2.744877, 5.714895, 12.399466], [7.097343, -0.768756, 12.399466], [6.598485, 2.756437, 12.399466], [8.61051, 1.24327, 12.616093], [3.243735, 2.189702, 12.399466], [6.907353, 1.003731, 10.721777], [1.471248, 1.999712, 10.721777], [8.370971, 2.946427, 10.721777], [2.934866, 3.942408, 10.721777], [7.38071, -2.446131, 10.660077], [8.61051, 1.24327, 8.965753], [3.184647, 2.222439, 8.965753], [2.71214, 5.655807, 8.965753], [7.13008, -0.709668, 8.965753], [6.657572, 2.7237, 8.965753], [2.934866, 3.942408, 7.209729], [4.92111, 2.47307, 7.27143], [6.907353, 1.003731, 7.209729], [1.471248, 1.999712, 7.209729], [8.370971, 2.946427, 7.209729], [7.097343, -0.768756, 5.532041], [6.598485, 2.756437, 5.532041], [8.61051, 1.24327, 5.315414], [3.243735, 2.189702, 5.532041], [2.744877, 5.714895, 5.532041], [2.51943, 0.016788, 14.48722], [7.322789, 4.929351, 14.48722], [4.924429, -0.044452, 14.48722], [7.38071, -2.446131, 14.270593], [4.917791, 4.990591, 14.48722], [3.707585, 1.254267, 16.164908], [6.161908, -1.232606, 16.164908], [3.680312, 6.178745, 16.164908], [6.134635, 3.691872, 16.164908], [3.69131, -1.216331, 16.226609], [4.92111, 2.47307, 0.010574], [4.908528, 4.923678, 0.010574], [2.452518, 0.026051, 0.010574], [7.389702, 4.920088, 0.010574], [4.933691, 0.022461, 0.010574], [6.134635, 3.691872, 1.766598], [3.69131, -1.216331, 1.704898], [3.707585, 1.254267, 1.766598], [6.161908, -1.232606, 1.766598], [3.680312, 6.178745, 1.766598], [7.322789, 4.929351, 3.444287], [4.924429, -0.044452, 3.444287], [4.92111, 2.47307, 3.660914], [4.917791, 4.990591, 3.444287], [2.51943, 0.016788, 3.444287], [5.204477, 0.795695, 12.399466], [4.637742, 4.150444, 12.399466], [1.679284, 0.296837, 12.399466], [3.69131, -1.216331, 12.616093], [8.162935, 4.649302, 12.399466], [4.447753, 5.922931, 10.721777], [6.390448, 4.459313, 10.721777], [3.451771, 0.486826, 10.721777], [5.394467, -0.976792, 10.721777], [4.92111, 2.47307, 10.660077], [3.69131, -1.216331, 8.965753], [8.103848, 4.68204, 8.965753], [5.17174, 0.736607, 8.965753], [4.670479, 4.209532, 8.965753], [1.738372, 0.264099, 8.965753], [5.394467, -0.976792, 7.209729], [7.38071, -2.446131, 7.27143], [4.447753, 5.922931, 7.209729], [6.390448, 4.459313, 7.209729], [3.451771, 0.486826, 7.209729], [4.637742, 4.150444, 5.532041], [1.679284, 0.296837, 5.532041], [3.69131, -1.216331, 5.315414], [8.162935, 4.649302, 5.532041], [5.204477, 0.795695, 5.532041]]}}, {"cell": "Σ5(100) twist boundary with one Fe", "site": "in place of one Ni, 0.0 Å from site 2, 12 neighbours at 2.53–2.57 Å and the next at 3.42, +3.2 µB", "energy_from_the_grain_eV": -0.1, "dft_version": "0.2.0", "k_mesh": [4, 4, 2], "energy_eV": -583160.239216547, "stress_GPa": [[1.6287, -0.0, -0.0], [-0.0, 1.6287, 0.0], [-0.0, 0.0, -0.0033]], "total_site_moment_bohr_magnetons": 83.89, "start_made_by": "relaxation in the learned potential PET-OMat", "start_angstrom": {"symbols": ["Ni", "Ni", "Ni", "Fe", "Ni", "Ni", "Ni", "Ni", "Ni", "Ni", "Ni", "Ni", "Ni", "Ni", "Ni", "Ni", "Ni", "Ni", "Ni", "Ni", "Ni", "Ni", "Ni", "Ni", "Ni", "Ni", "Ni", "Ni", "Ni", "Ni", "Ni", "Ni", "Ni", "Ni", "Ni", "Ni", "Ni", "Ni", "Ni", "Ni", "Ni", "Ni", "Ni", "Ni", "Ni", "Ni", "Ni", "Ni", "Ni", "Ni", "Ni", "Ni", "Ni", "Ni", "Ni", "Ni", "Ni", "Ni", "Ni", "Ni", "Ni", "Ni", "Ni", "Ni", "Ni", "Ni", "Ni", "Ni", "Ni", "Ni", "Ni", "Ni", "Ni", "Ni", "Ni", "Ni", "Ni", "Ni", "Ni", "Ni", "Ni", "Ni", "Ni", "Ni", "Ni", "Ni", "Ni", "Ni", "Ni", "Ni", "Ni", "Ni", "Ni", "Ni", "Ni", "Ni", "Ni", "Ni", "Ni", "Ni"], "cell": [[7.378801, -2.4596, 0.0], [2.4596, 7.378801, 0.0], [0.0, 0.0, 17.910358]], "positions": [[7.44076, 2.477379, 14.498085], [2.402894, 2.475698, 14.498085], [2.47809, 4.875505, 14.487818], [4.921827, 2.476538, 14.277629], [7.365563, 0.077571, 14.487818], [8.629061, 3.716089, 16.170185], [3.703659, 3.68956, 16.174191], [6.139995, 1.263516, 16.174191], [1.214591, 1.236988, 16.170185], [8.611227, 1.246738, 16.232463], [7.381427, -2.442662, 0.018683], [7.373738, 0.003261, 0.022077], [7.371838, 2.489743, 0.017565], [2.471816, 2.463334, 0.017565], [2.469916, 4.949816, 0.022077], [1.217441, 1.234359, 1.775632], [8.611227, 1.246738, 1.711831], [8.626211, 3.718717, 1.775632], [3.702203, 3.689828, 1.772289], [6.141451, 1.263249, 1.772289], [2.404967, 2.473469, 3.450071], [2.465719, 4.878103, 3.449973], [7.381427, -2.442662, 3.669244], [7.377933, 0.074973, 3.449973], [7.438687, 2.479608, 3.450071], [2.749161, 5.718248, 12.400257], [7.094492, -0.765171, 12.400257], [6.597671, 2.756529, 12.401], [8.611227, 1.246738, 12.621127], [3.245984, 2.196548, 12.401], [6.905886, 1.00773, 10.7246], [1.464408, 2.003907, 10.719452], [8.379246, 2.94917, 10.719452], [2.937766, 3.945346, 10.7246], [7.381427, -2.442662, 10.661253], [8.611227, 1.246738, 8.967935], [3.185158, 2.226608, 8.968871], [2.714961, 5.659273, 8.96637], [7.128693, -0.706197, 8.96637], [6.658495, 2.726469, 8.968871], [2.93551, 3.945509, 7.212978], [4.921827, 2.476538, 7.275198], [6.908143, 1.007567, 7.212978], [1.472241, 2.003142, 7.213519], [8.371412, 2.949934, 7.213519], [7.098323, -0.765065, 5.536714], [6.598945, 2.760268, 5.536519], [8.611227, 1.246738, 5.32037], [3.24471, 2.192809, 5.536519], [2.74533, 5.718142, 5.536714], [2.52286, 0.032801, 14.487818], [7.320794, 4.920275, 14.487818], [4.922668, -0.042395, 14.498085], [7.381427, -2.442662, 14.274332], [4.920986, 4.995471, 14.498085], [3.708806, 1.25837, 16.174191], [6.161376, -1.230697, 16.170185], [3.682277, 6.183774, 16.170185], [6.134849, 3.694706, 16.174191], [3.692027, -1.212862, 16.232463], [4.921827, 2.476538, 0.020321], [4.908623, 4.92655, 0.017565], [2.448548, 0.024628, 0.022077], [7.395105, 4.928449, 0.022077], [4.93503, 0.026527, 0.017565], [6.135116, 3.696162, 1.772289], [3.692027, -1.212862, 1.711831], [3.708538, 1.256914, 1.772289], [6.164005, -1.227847, 1.775632], [3.679649, 6.180924, 1.775632], [7.323392, 4.932646, 3.449973], [4.924897, -0.040322, 3.450071], [4.921827, 2.476538, 3.666375], [4.918757, 4.993398, 3.450071], [2.520262, 0.020431, 3.449973], [5.201817, 0.800695, 12.401], [4.641836, 4.152381, 12.401], [1.680116, 0.303874, 12.400257], [3.692027, -1.212862, 12.621127], [8.163536, 4.649203, 12.400257], [4.449196, 5.933958, 10.719452], [6.390635, 4.460598, 10.7246], [3.453018, 0.492479, 10.7246], [5.394458, -0.980881, 10.719452], [4.921827, 2.476538, 10.66115], [3.692027, -1.212862, 8.967935], [8.104563, 4.683405, 8.96637], [5.171757, 0.73987, 8.968871], [4.671896, 4.213206, 8.968871], [1.739092, 0.269671, 8.96637], [5.395223, -0.973047, 7.213519], [7.381427, -2.442662, 7.273452], [4.448432, 5.926124, 7.213519], [6.390798, 4.462854, 7.212978], [3.452855, 0.490222, 7.212978], [4.638097, 4.153655, 5.536519], [1.680223, 0.300043, 5.536714], [3.692027, -1.212862, 5.32037], [8.16343, 4.653034, 5.536714], [5.205556, 0.799421, 5.536519]]}, "relaxed_by_dft_angstrom": {"symbols": ["Ni", "Ni", "Ni", "Fe", "Ni", "Ni", "Ni", "Ni", "Ni", "Ni", "Ni", "Ni", "Ni", "Ni", "Ni", "Ni", "Ni", "Ni", "Ni", "Ni", "Ni", "Ni", "Ni", "Ni", "Ni", "Ni", "Ni", "Ni", "Ni", "Ni", "Ni", "Ni", "Ni", "Ni", "Ni", "Ni", "Ni", "Ni", "Ni", "Ni", "Ni", "Ni", "Ni", "Ni", "Ni", "Ni", "Ni", "Ni", "Ni", "Ni", "Ni", "Ni", "Ni", "Ni", "Ni", "Ni", "Ni", "Ni", "Ni", "Ni", "Ni", "Ni", "Ni", "Ni", "Ni", "Ni", "Ni", "Ni", "Ni", "Ni", "Ni", "Ni", "Ni", "Ni", "Ni", "Ni", "Ni", "Ni", "Ni", "Ni", "Ni", "Ni", "Ni", "Ni", "Ni", "Ni", "Ni", "Ni", "Ni", "Ni", "Ni", "Ni", "Ni", "Ni", "Ni", "Ni", "Ni", "Ni", "Ni", "Ni"], "cell": [[7.378801, -2.4596, 0.0], [2.4596, 7.378801, 0.0], [0.0, 0.0, 17.910358]], "positions": [[7.445957, 2.479294, 14.493933], [2.397697, 2.473782, 14.493933], [2.48511, 4.871329, 14.491721], [4.921827, 2.476538, 14.270686], [7.358543, 0.081747, 14.491721], [8.630396, 3.714715, 16.172156], [3.699612, 3.690981, 16.178642], [6.144042, 1.262095, 16.178642], [1.213258, 1.238362, 16.172156], [8.611227, 1.246738, 16.233769], [7.381427, -2.442662, 0.020699], [7.374331, 0.002816, 0.023893], [7.372414, 2.490182, 0.019109], [2.471239, 2.462895, 0.019109], [2.469322, 4.95026, 0.023893], [1.217401, 1.234167, 1.776153], [8.611227, 1.246738, 1.712332], [8.626253, 3.718909, 1.776153], [3.702208, 3.689096, 1.772878], [6.141445, 1.26398, 1.772878], [2.403681, 2.473427, 3.450515], [2.466577, 4.877383, 3.450216], [7.381427, -2.442662, 3.670425], [7.377077, 0.075693, 3.450216], [7.439973, 2.47965, 3.450515], [2.742589, 5.716539, 12.401714], [7.101064, -0.763463, 12.401714], [6.59769, 2.756611, 12.394395], [8.611227, 1.246738, 12.618917], [3.245964, 2.196466, 12.394395], [6.908824, 1.006647, 10.722774], [1.463592, 2.001385, 10.718899], [8.380062, 2.951692, 10.718899], [2.93483, 3.946429, 10.722774], [7.381427, -2.442662, 10.662556], [8.611227, 1.246738, 8.966782], [3.184474, 2.225898, 8.968775], [2.713869, 5.659061, 8.965801], [7.129785, -0.705985, 8.965801], [6.659179, 2.727178, 8.968775], [2.934893, 3.945656, 7.212355], [4.921827, 2.476538, 7.274964], [6.908761, 1.007421, 7.212355], [1.472565, 2.002498, 7.213823], [8.371088, 2.950579, 7.213823], [7.098524, -0.764932, 5.536461], [6.598558, 2.76154, 5.536365], [8.611227, 1.246738, 5.321199], [3.245096, 2.191537, 5.536365], [2.745129, 5.718008, 5.536461], [2.527036, 0.039822, 14.491721], [7.316618, 4.913255, 14.491721], [4.924583, -0.047592, 14.493933], [7.381427, -2.442662, 14.276731], [4.919071, 5.000668, 14.493933], [3.707384, 1.254323, 16.178642], [6.160004, -1.232031, 16.172156], [3.68365, 6.185107, 16.172156], [6.13627, 3.698753, 16.178642], [3.692027, -1.212862, 16.233769], [4.921827, 2.476538, 0.018341], [4.908183, 4.927126, 0.019109], [2.448105, 0.024034, 0.023893], [7.395549, 4.929043, 0.023893], [4.93547, 0.025951, 0.019109], [6.134385, 3.696157, 1.772878], [3.692027, -1.212862, 1.712332], [3.709269, 1.25692, 1.772878], [6.164198, -1.227888, 1.776153], [3.679456, 6.180964, 1.776153], [7.322672, 4.931788, 3.450216], [4.924938, -0.041608, 3.450515], [4.921827, 2.476538, 3.666953], [4.918716, 4.994684, 3.450515], [2.520982, 0.021288, 3.450216], [5.201899, 0.800675, 12.394395], [4.641754, 4.152401, 12.394395], [1.681826, 0.297301, 12.401714], [3.692027, -1.212862, 12.618917], [8.161828, 4.655776, 12.401714], [4.446673, 5.934773, 10.718899], [6.391718, 4.463535, 10.722774], [3.451936, 0.489541, 10.722774], [5.39698, -0.981697, 10.718899], [4.921827, 2.476538, 10.655066], [3.692027, -1.212862, 8.966782], [8.10435, 4.684497, 8.965801], [5.172467, 0.739186, 8.968775], [4.671187, 4.213891, 8.968775], [1.739304, 0.26858, 8.965801], [5.395867, -0.972723, 7.213823], [7.381427, -2.442662, 7.273027], [4.447786, 5.9258, 7.213823], [6.390944, 4.463472, 7.212355], [3.452709, 0.489604, 7.212355], [4.636825, 4.153269, 5.536365], [1.680357, 0.299841, 5.536461], [3.692027, -1.212862, 5.321199], [8.163297, 4.653236, 5.536461], [5.206828, 0.799807, 5.536365]]}}, {"cell": "Σ5(100) twist boundary with one Fe", "site": "in place of one Ni, 0.0 Å from site 3, with like sites only 2.43 Å apart, 12 neighbours at 2.41–2.55 Å and the next at 3.43, +3.1 µB", "energy_from_the_grain_eV": -0.063, "dft_version": "0.2.0", "k_mesh": [4, 4, 2], "energy_eV": -583160.2029228108, "stress_GPa": [[1.5858, 0.0013, 0.058], [0.0013, 1.6137, 0.1493], [0.058, 0.1493, 0.0976]], "total_site_moment_bohr_magnetons": 83.8, "start_made_by": "relaxation in the learned potential PET-OMat", "start_angstrom": {"symbols": ["Ni", "Ni", "Ni", "Ni", "Ni", "Ni", "Ni", "Ni", "Ni", "Ni", "Ni", "Ni", "Ni", "Ni", "Ni", "Ni", "Ni", "Ni", "Ni", "Ni", "Ni", "Ni", "Ni", "Ni", "Ni", "Ni", "Ni", "Ni", "Ni", "Ni", "Ni", "Ni", "Ni", "Ni", "Ni", "Ni", "Ni", "Ni", "Ni", "Ni", "Ni", "Ni", "Ni", "Ni", "Ni", "Ni", "Ni", "Ni", "Ni", "Ni", "Ni", "Ni", "Ni", "Ni", "Ni", "Ni", "Ni", "Ni", "Ni", "Ni", "Ni", "Ni", "Ni", "Ni", "Ni", "Ni", "Ni", "Ni", "Ni", "Ni", "Ni", "Ni", "Ni", "Ni", "Ni", "Ni", "Ni", "Ni", "Ni", "Ni", "Ni", "Ni", "Fe", "Ni", "Ni", "Ni", "Ni", "Ni", "Ni", "Ni", "Ni", "Ni", "Ni", "Ni", "Ni", "Ni", "Ni", "Ni", "Ni", "Ni"], "cell": [[7.378801, -2.4596, 0.0], [2.4596, 7.378801, 0.0], [0.0, 0.0, 17.910358]], "positions": [[7.421075, 2.451149, 14.499609], [2.382255, 2.441854, 14.487418], [2.449245, 4.858107, 14.48844], [4.909782, 2.470051, 14.276702], [7.35957, 0.055049, 14.495727], [8.61118, 3.694975, 16.171108], [3.685793, 3.668886, 16.167515], [6.123601, 1.242763, 16.172277], [1.199129, 1.213835, 16.174194], [8.597592, 1.223143, 16.231615], [7.365413, -2.463074, 0.016512], [7.353391, -0.012259, 0.016188], [7.359001, 2.469303, 0.015818], [2.458217, 2.444046, 0.015272], [2.45937, 4.924275, 0.01598], [1.203334, 1.217822, 1.769073], [8.59995, 1.22604, 1.708952], [8.6139, 3.699611, 1.773063], [3.688322, 3.671299, 1.773324], [6.125473, 1.244219, 1.768685], [2.390099, 2.450279, 3.456079], [2.45222, 4.863502, 3.449377], [7.374193, -2.449819, 3.664592], [7.36511, 0.059897, 3.444401], [7.424509, 2.455991, 3.439867], [2.76408, 5.73116, 12.412902], [7.117892, -0.751969, 12.395287], [6.615925, 2.796175, 12.408585], [8.609573, 1.255371, 12.620313], [3.25929, 2.238742, 12.402948], [6.915624, 1.034346, 10.726985], [1.485827, 2.018074, 10.72218], [8.388006, 2.970254, 10.728297], [2.94319, 3.960885, 10.724791], [7.408058, -2.43239, 10.665105], [8.625559, 1.266301, 8.969009], [3.201105, 2.240845, 8.97276], [2.728934, 5.677716, 8.968777], [7.144572, -0.687092, 8.970888], [6.673937, 2.747056, 8.969441], [2.947412, 3.970883, 7.208417], [4.937171, 2.491851, 7.275531], [6.928094, 1.027092, 7.206574], [1.487937, 2.020415, 7.217979], [8.385708, 2.969028, 7.209197], [7.112501, -0.750061, 5.541223], [6.61252, 2.783495, 5.528332], [8.617284, 1.256756, 5.317191], [3.257637, 2.216247, 5.540589], [2.760799, 5.734542, 5.525824], [2.49941, -0.008952, 14.501714], [7.308087, 4.903067, 14.486317], [4.906956, -0.059966, 14.491745], [7.362404, -2.455961, 14.286671], [4.903089, 4.975924, 14.495054], [3.692515, 1.237795, 16.167502], [6.144438, -1.249856, 16.170007], [3.664026, 6.159698, 16.172987], [6.119696, 3.675382, 16.172237], [3.678618, -1.236493, 16.232181], [4.905767, 2.456558, 0.015504], [4.893962, 4.90658, 0.016025], [2.440404, 0.009607, 0.015351], [7.37669, 4.903835, 0.016857], [4.918824, 0.005915, 0.015416], [6.121487, 3.677313, 1.769568], [3.680703, -1.232815, 1.709901], [3.694761, 1.239763, 1.773199], [6.147871, -1.247782, 1.773844], [3.666894, 6.163804, 1.768691], [7.308514, 4.908993, 3.455786], [4.912736, -0.056284, 3.452107], [4.913193, 2.468806, 3.664278], [4.904759, 4.979847, 3.445576], [2.506266, -0.002148, 3.441985], [5.23317, 0.821355, 12.420907], [4.660874, 4.177997, 12.391117], [1.693925, 0.324622, 12.411707], [3.700886, -1.202754, 12.61786], [8.183858, 4.679097, 12.399948], [4.468223, 5.950159, 10.727701], [6.413878, 4.491032, 10.721629], [3.475049, 0.513734, 10.748615], [5.410373, -0.947759, 10.727743], [4.937671, 2.498068, 10.665199], [3.707749, -1.189614, 8.969716], [8.122665, 4.705896, 8.970585], [5.184898, 0.761294, 8.97106], [4.685106, 4.232079, 8.970556], [1.757053, 0.285736, 8.968776], [5.407287, -0.952786, 7.215349], [7.390248, -2.426687, 7.269705], [4.462025, 5.946215, 7.213288], [6.405954, 4.475859, 7.212207], [3.466342, 0.508676, 7.210085], [4.653354, 4.168341, 5.542069], [1.692904, 0.324053, 5.531743], [3.696264, -1.203243, 5.321141], [8.17657, 4.677269, 5.537749], [5.219924, 0.81389, 5.529854]]}, "relaxed_by_dft_angstrom": {"symbols": ["Ni", "Ni", "Ni", "Ni", "Ni", "Ni", "Ni", "Ni", "Ni", "Ni", "Ni", "Ni", "Ni", "Ni", "Ni", "Ni", "Ni", "Ni", "Ni", "Ni", "Ni", "Ni", "Ni", "Ni", "Ni", "Ni", "Ni", "Ni", "Ni", "Ni", "Ni", "Ni", "Ni", "Ni", "Ni", "Ni", "Ni", "Ni", "Ni", "Ni", "Ni", "Ni", "Ni", "Ni", "Ni", "Ni", "Ni", "Ni", "Ni", "Ni", "Ni", "Ni", "Ni", "Ni", "Ni", "Ni", "Ni", "Ni", "Ni", "Ni", "Ni", "Ni", "Ni", "Ni", "Ni", "Ni", "Ni", "Ni", "Ni", "Ni", "Ni", "Ni", "Ni", "Ni", "Ni", "Ni", "Ni", "Ni", "Ni", "Ni", "Ni", "Ni", "Fe", "Ni", "Ni", "Ni", "Ni", "Ni", "Ni", "Ni", "Ni", "Ni", "Ni", "Ni", "Ni", "Ni", "Ni", "Ni", "Ni", "Ni"], "cell": [[7.378801, -2.4596, 0.0], [2.4596, 7.378801, 0.0], [0.0, 0.0, 17.910358]], "positions": [[7.421292, 2.447307, 14.50121], [2.378935, 2.431991, 14.488065], [2.450814, 4.850511, 14.486778], [4.908163, 2.467541, 14.279746], [7.358566, 0.052172, 14.498539], [8.611158, 3.691322, 16.171246], [3.684399, 3.664702, 16.168037], [6.123562, 1.24101, 16.174421], [1.196321, 1.208658, 16.175983], [8.597763, 1.218949, 16.231943], [7.364229, -2.466408, 0.016706], [7.35155, -0.015267, 0.016757], [7.35832, 2.467355, 0.015821], [2.456709, 2.441489, 0.015815], [2.457867, 4.92132, 0.01605], [1.201448, 1.214894, 1.769322], [8.598578, 1.222246, 1.708734], [8.612271, 3.696821, 1.77281], [3.686832, 3.668668, 1.773836], [6.12369, 1.241903, 1.767712], [2.387234, 2.446408, 3.45785], [2.450474, 4.860619, 3.449788], [7.37374, -2.4532, 3.663039], [7.362391, 0.056751, 3.443165], [7.422956, 2.451257, 3.438324], [2.760717, 5.73315, 12.41331], [7.117516, -0.74598, 12.395068], [6.619146, 2.803915, 12.410586], [8.609427, 1.25727, 12.618327], [3.261578, 2.250106, 12.406163], [6.917329, 1.039604, 10.728491], [1.484516, 2.021945, 10.722727], [8.386602, 2.974522, 10.727189], [2.942742, 3.964883, 10.721747], [7.41137, -2.427579, 10.664415], [8.625275, 1.270714, 8.967721], [3.199481, 2.247724, 8.966519], [2.729225, 5.680396, 8.967453], [7.144916, -0.682635, 8.969454], [6.675238, 2.751233, 8.967483], [2.948215, 3.975903, 7.206353], [4.939183, 2.494799, 7.274147], [6.930217, 1.029894, 7.20312], [1.4888, 2.024315, 7.216889], [8.385948, 2.971645, 7.207915], [7.113354, -0.748617, 5.541057], [6.613707, 2.788255, 5.526077], [8.61772, 1.258123, 5.316981], [3.261008, 2.219248, 5.540399], [2.763396, 5.735673, 5.523883], [2.498914, -0.016418, 14.505796], [7.309664, 4.897891, 14.486231], [4.908625, -0.059717, 14.4944], [7.363174, -2.459279, 14.28791], [4.902891, 4.968822, 14.500042], [3.690752, 1.233562, 16.16867], [6.143571, -1.253034, 16.169241], [3.664087, 6.155723, 16.173911], [6.119391, 3.672458, 16.17379], [3.678293, -1.241449, 16.2334], [4.904079, 2.45275, 0.015876], [4.892625, 4.902697, 0.017092], [2.439312, 0.006991, 0.015622], [7.376372, 4.901547, 0.017766], [4.917793, 0.00246, 0.01516], [6.120158, 3.674613, 1.769714], [3.679349, -1.236002, 1.709711], [3.692604, 1.236906, 1.772852], [6.146061, -1.250563, 1.774659], [3.665078, 6.161219, 1.767886], [7.305767, 4.904901, 3.457935], [4.91033, -0.058648, 3.45237], [4.912318, 2.46572, 3.6631], [4.902738, 4.977076, 3.443732], [2.504192, -0.005787, 3.4411], [5.235791, 0.829849, 12.428613], [4.662074, 4.183774, 12.391334], [1.689032, 0.332068, 12.420197], [3.70474, -1.199838, 12.625061], [8.187315, 4.685671, 12.398139], [4.462786, 5.948315, 10.728922], [6.413141, 4.496522, 10.7219], [3.477943, 0.514556, 10.750824], [5.419751, -0.945224, 10.727125], [4.941737, 2.506084, 10.663122], [3.710328, -1.189182, 8.967002], [8.123504, 4.708513, 8.970489], [5.189171, 0.766543, 8.966205], [4.686118, 4.234979, 8.969307], [1.754869, 0.287804, 8.961876], [5.408856, -0.950948, 7.215456], [7.390914, -2.425003, 7.2683], [4.463763, 5.948012, 7.212698], [6.407104, 4.477157, 7.209612], [3.467006, 0.510494, 7.207912], [4.654209, 4.171007, 5.541865], [1.695172, 0.327886, 5.531585], [3.697127, -1.201747, 5.321273], [8.180915, 4.678493, 5.53736], [5.221283, 0.814077, 5.528412]]}}, {"cell": "Σ5(100) twist boundary with one Fe", "site": "in place of one Ni, 0.1 Å from site 1, with like sites only 2.27 Å apart, 10 neighbours at 2.26–2.54 Å and the next at 3.02, +3.1 µB", "energy_from_the_grain_eV": -0.04, "dft_version": "0.2.0", "k_mesh": [4, 4, 2], "energy_eV": -583160.178845241, "stress_GPa": [[1.638, -0.0024, -0.1089], [-0.0024, 1.6091, -0.1064], [-0.1089, -0.1064, 0.0162]], "total_site_moment_bohr_magnetons": 83.79, "start_made_by": "relaxation in the learned potential PET-OMat", "start_angstrom": {"symbols": ["Ni", "Ni", "Ni", "Ni", "Ni", "Ni", "Ni", "Ni", "Ni", "Ni", "Ni", "Ni", "Ni", "Ni", "Ni", "Ni", "Ni", "Ni", "Ni", "Ni", "Ni", "Ni", "Ni", "Ni", "Ni", "Ni", "Fe", "Ni", "Ni", "Ni", "Ni", "Ni", "Ni", "Ni", "Ni", "Ni", "Ni", "Ni", "Ni", "Ni", "Ni", "Ni", "Ni", "Ni", "Ni", "Ni", "Ni", "Ni", "Ni", "Ni", "Ni", "Ni", "Ni", "Ni", "Ni", "Ni", "Ni", "Ni", "Ni", "Ni", "Ni", "Ni", "Ni", "Ni", "Ni", "Ni", "Ni", "Ni", "Ni", "Ni", "Ni", "Ni", "Ni", "Ni", "Ni", "Ni", "Ni", "Ni", "Ni", "Ni", "Ni", "Ni", "Ni", "Ni", "Ni", "Ni", "Ni", "Ni", "Ni", "Ni", "Ni", "Ni", "Ni", "Ni", "Ni", "Ni", "Ni", "Ni", "Ni", "Ni"], "cell": [[7.378801, -2.4596, 0.0], [2.4596, 7.378801, 0.0], [0.0, 0.0, 17.910358]], "positions": [[7.441815, 2.477471, 14.491384], [2.405854, 2.468178, 14.49564], [2.470068, 4.874866, 14.489009], [4.919028, 2.472737, 14.273981], [7.386718, 0.065981, 14.512223], [8.634202, 3.713881, 16.170991], [3.708742, 3.687339, 16.170056], [6.143541, 1.265832, 16.174148], [1.2262, 1.230399, 16.177574], [8.623173, 1.251508, 16.238758], [7.387997, -2.445408, 0.017264], [7.375066, 0.007496, 0.015929], [7.377407, 2.488147, 0.01743], [2.477676, 2.462196, 0.017656], [2.482807, 4.945021, 0.019851], [1.22104, 1.233928, 1.771143], [8.616597, 1.245633, 1.710263], [8.6328, 3.715747, 1.773263], [3.708332, 3.687848, 1.773019], [6.145576, 1.261779, 1.772195], [2.407183, 2.470693, 3.44843], [2.471414, 4.875493, 3.450927], [7.383471, -2.44261, 3.665451], [7.382649, 0.073465, 3.447499], [7.443532, 2.478816, 3.449909], [2.752134, 5.725356, 12.403789], [7.079674, -0.763016, 12.437836], [6.585734, 2.747285, 12.404943], [8.600202, 1.250161, 12.618939], [3.224619, 2.207892, 12.399649], [6.899463, 1.006741, 10.727001], [1.4573, 2.008856, 10.729946], [8.36711, 2.950255, 10.723237], [2.929451, 3.948955, 10.72211], [7.377076, -2.436803, 10.663469], [8.604278, 1.24634, 8.969231], [3.18649, 2.228701, 8.959999], [2.708246, 5.656016, 8.963625], [7.124832, -0.703487, 8.967675], [6.652661, 2.736041, 8.962828], [2.930137, 3.947677, 7.211252], [4.919831, 2.479365, 7.271756], [6.903771, 1.009269, 7.213245], [1.466726, 2.004907, 7.212805], [8.366635, 2.952013, 7.212689], [7.092021, -0.762833, 5.53476], [6.594872, 2.762178, 5.534487], [8.608049, 1.247786, 5.319232], [3.240347, 2.19709, 5.537811], [2.740433, 5.722242, 5.536668], [2.529423, 0.015148, 14.490307], [7.332267, 4.933546, 14.495855], [4.938524, -0.04297, 14.489389], [7.388928, -2.44787, 14.285138], [4.924882, 4.990348, 14.490385], [3.713582, 1.254793, 16.170141], [6.168221, -1.2314, 16.177301], [3.690409, 6.175867, 16.172961], [6.14086, 3.694174, 16.169578], [3.699215, -1.214244, 16.231508], [4.926219, 2.475865, 0.01781], [4.916637, 4.924545, 0.017431], [2.460746, 0.026132, 0.018364], [7.395981, 4.920854, 0.01692], [4.93971, 0.025059, 0.016475], [6.140517, 3.693415, 1.772244], [3.698011, -1.214413, 1.710343], [3.713343, 1.25579, 1.77313], [6.167666, -1.230407, 1.770786], [3.686365, 6.180162, 1.772838], [7.328221, 4.9316, 3.447201], [4.930398, -0.043218, 3.449506], [4.923465, 2.475298, 3.665915], [4.924804, 4.992402, 3.447279], [2.524003, 0.018137, 3.449024], [5.180901, 0.805031, 12.39412], [4.636387, 4.155609, 12.400386], [1.67485, 0.305967, 12.406478], [3.704996, -1.221187, 12.62063], [8.166538, 4.640112, 12.406646], [4.4465, 5.92951, 10.723269], [6.38959, 4.46141, 10.726383], [3.442457, 0.494555, 10.722545], [5.391227, -0.974429, 10.727047], [4.913799, 2.478561, 10.659187], [3.678775, -1.211292, 8.961838], [8.099858, 4.689746, 8.969129], [5.167654, 0.740713, 8.968484], [4.666628, 4.215648, 8.966168], [1.731661, 0.272722, 8.968902], [5.390048, -0.970467, 7.213611], [7.375936, -2.439744, 7.274809], [4.442036, 5.929814, 7.209742], [6.386457, 4.467285, 7.209613], [3.44722, 0.492201, 7.211672], [4.632207, 4.156564, 5.532697], [1.675589, 0.304857, 5.532653], [3.689881, -1.212108, 5.319165], [8.1601, 4.655259, 5.536063], [5.200014, 0.801443, 5.535709]]}, "relaxed_by_dft_angstrom": {"symbols": ["Ni", "Ni", "Ni", "Ni", "Ni", "Ni", "Ni", "Ni", "Ni", "Ni", "Ni", "Ni", "Ni", "Ni", "Ni", "Ni", "Ni", "Ni", "Ni", "Ni", "Ni", "Ni", "Ni", "Ni", "Ni", "Ni", "Fe", "Ni", "Ni", "Ni", "Ni", "Ni", "Ni", "Ni", "Ni", "Ni", "Ni", "Ni", "Ni", "Ni", "Ni", "Ni", "Ni", "Ni", "Ni", "Ni", "Ni", "Ni", "Ni", "Ni", "Ni", "Ni", "Ni", "Ni", "Ni", "Ni", "Ni", "Ni", "Ni", "Ni", "Ni", "Ni", "Ni", "Ni", "Ni", "Ni", "Ni", "Ni", "Ni", "Ni", "Ni", "Ni", "Ni", "Ni", "Ni", "Ni", "Ni", "Ni", "Ni", "Ni", "Ni", "Ni", "Ni", "Ni", "Ni", "Ni", "Ni", "Ni", "Ni", "Ni", "Ni", "Ni", "Ni", "Ni", "Ni", "Ni", "Ni", "Ni", "Ni", "Ni"], "cell": [[7.378801, -2.4596, 0.0], [2.4596, 7.378801, 0.0], [0.0, 0.0, 17.910358]], "positions": [[7.446211, 2.489234, 14.486753], [2.405813, 2.470422, 14.497042], [2.473615, 4.879501, 14.487818], [4.920736, 2.476263, 14.274309], [7.39004, 0.069534, 14.531173], [8.637027, 3.715019, 16.171421], [3.712338, 3.6909, 16.167823], [6.144247, 1.276217, 16.177872], [1.230232, 1.2336, 16.18278], [8.628607, 1.259111, 16.240228], [7.3897, -2.443848, 0.018212], [7.377032, 0.011421, 0.016239], [7.37854, 2.491041, 0.018913], [2.479686, 2.4653, 0.017657], [2.485919, 4.947769, 0.021298], [1.222752, 1.235418, 1.77092], [8.618757, 1.247629, 1.710173], [8.634372, 3.717146, 1.773929], [3.710838, 3.689176, 1.772821], [6.146696, 1.262946, 1.772288], [2.408857, 2.472529, 3.447636], [2.473625, 4.875904, 3.451393], [7.385469, -2.443339, 3.664632], [7.385237, 0.074055, 3.446691], [7.444316, 2.479535, 3.450038], [2.751844, 5.727085, 12.400594], [7.066448, -0.771762, 12.463136], [6.578435, 2.733879, 12.400119], [8.598614, 1.250863, 12.618448], [3.218129, 2.206301, 12.399122], [6.896874, 1.002364, 10.721425], [1.460626, 2.009298, 10.728901], [8.363189, 2.944449, 10.715522], [2.929451, 3.949109, 10.720286], [7.373786, -2.443534, 10.659925], [8.602172, 1.241875, 8.96779], [3.186085, 2.227271, 8.957804], [2.707051, 5.651462, 8.961119], [7.123738, -0.705955, 8.970455], [6.649604, 2.734626, 8.960405], [2.927167, 3.945814, 7.209604], [4.917999, 2.478216, 7.270718], [6.903495, 1.006974, 7.211904], [1.464858, 2.002166, 7.21249], [8.365132, 2.950663, 7.213605], [7.089345, -0.763707, 5.531473], [6.595168, 2.761496, 5.535372], [8.607765, 1.24698, 5.318935], [3.237845, 2.194447, 5.537501], [2.737606, 5.722421, 5.53755], [2.536716, 0.02233, 14.490127], [7.336974, 4.946622, 14.49699], [4.947562, -0.035357, 14.492151], [7.393229, -2.442395, 14.293602], [4.92803, 4.996695, 14.488598], [3.71585, 1.258513, 16.172427], [6.16942, -1.227553, 16.184073], [3.693229, 6.17842, 16.17309], [6.144862, 3.699947, 16.166493], [3.700696, -1.209254, 16.232887], [4.927715, 2.480284, 0.018538], [4.919119, 4.927107, 0.017967], [2.462504, 0.027482, 0.019004], [7.396706, 4.921708, 0.017008], [4.941281, 0.027649, 0.017329], [6.14224, 3.694576, 1.773281], [3.699826, -1.212602, 1.711266], [3.714505, 1.257475, 1.772965], [6.169541, -1.229614, 1.770444], [3.687944, 6.181575, 1.773753], [7.329381, 4.93254, 3.447429], [4.933933, -0.043411, 3.450049], [4.924323, 2.475501, 3.66507], [4.926824, 4.994693, 3.447899], [2.527156, 0.020786, 3.450349], [5.170766, 0.800782, 12.388945], [4.632192, 4.153404, 12.40176], [1.67728, 0.295974, 12.404201], [3.711613, -1.224603, 12.616197], [8.157644, 4.612169, 12.406071], [4.446232, 5.926533, 10.720368], [6.384648, 4.455268, 10.723985], [3.439486, 0.492648, 10.720855], [5.381965, -0.984546, 10.721598], [4.908982, 2.474302, 10.6564], [3.673698, -1.213393, 8.95909], [8.097156, 4.687395, 8.967631], [5.166424, 0.737913, 8.967098], [4.664421, 4.213778, 8.963727], [1.729533, 0.270287, 8.968688], [5.388565, -0.97111, 7.213711], [7.373176, -2.439499, 7.275616], [4.439934, 5.928504, 7.207798], [6.385251, 4.465214, 7.208403], [3.446068, 0.491029, 7.212384], [4.629142, 4.15479, 5.530258], [1.673592, 0.302599, 5.53312], [3.690106, -1.212227, 5.32059], [8.15913, 4.653619, 5.536343], [5.199026, 0.801985, 5.53586]]}}], "run_times": ["r²SCAN equation of state in the DFT code (1 atoms): 30 s on 16 vCPUs (AMD EPYC).", "vibrations with the learned potential PET-OMat (108 atoms): 71 s on 16 vCPUs (AMD EPYC).", "search for sites, and vibrations, with the learned potential PET-OMat, 4 runs (88 to 108 atoms): 69 to 264 s each on 16 vCPUs (AMD EPYC, Intel Xeon).", "r²SCAN relaxation, 4 runs (100 to 108 atoms): 260 to 1,950 s each on 16 vCPUs (AMD EPYC, Intel Xeon).", "search for the boundary's structure with the learned potential PET-OMat, 3 runs (88 to 100 atoms): 43 to 80 s each on 16 vCPUs (AMD EPYC, Intel Xeon).", "r²SCAN relaxation, 10 runs (88 to 100 atoms): 182 to 3,631 s each on 60 vCPUs (AMD EPYC)."]}